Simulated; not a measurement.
{"material": "Cd in hcp Co at 400 K", "family": "solutes at the grain boundaries of liners, plugs and other chip metals", "design": {"metal": "hcp Co", "solute": "Cd", "kelvin": 400}, "subject": "A solute's segregation to high-angle grain boundaries of a metal", "method": "The DFT code: r²SCAN with PAW at 420 eV and Gaussian smearing of 0.2 eV, extrapolated to none, with spin where the host is Co, and a starting spin on solutes that may keep one. One solute lies in a crystal of 96 to 128 atoms, or at one of three high-angle boundaries in a periodic bicrystal of 80 to 112. The learned potential PET-OMat (or PET-MAD, for Ti, and for O and F in Co, Mo and W) picks up to four sites at each, and DFT relaxes them. The boundaries' widths, the harmonic vibrations and the thermal expansion come from such a potential. White and Coghlan's isotherm combines the sites. Each energy is corrected, from DFT's stress, for the strain that the cell would release if the grain could swell or the boundary widen. The boundary's stiffness is the potential's.", "check_against_measurements": {"summary": "No usable free energy of one solute was found measured in any of these metals, so the checks are on others. On fourteen pairs in Cu, Ni, Al, Pt and Nb, the change between two solutes was 0.28 eV off, against 0.46 for predicting no change, and on ten in Fe it was 0.55 against 0.35, mostly since P and S were 1.1 and 0.7 eV too strong, with nearly every large change in the right direction. The measured values were about 0.6 of ours, so the error grows with the strength. Four pairs in hcp metals were checked, which is too few for a verdict. Ca and Y in Mg (−0.37 and −0.25 eV) were near the −0.32 and −0.27 that we derived from single boundaries' profiles (Mouhib 2024, whose own value from the peak is about −0.16, and Robson 2016). Co and Cr in Zr were too strong by 1.2 and 0.5 eV, against tracer diffusion's −0.07 and 0 (Corvalán Moya 2007), and the cause is unchecked. In an as-grown Ru film, which needn't be at equilibrium, one impurity that segregates in our calculation wasn't enriched at the boundaries (Wang and co-workers). Nothing checks the deepest site or the added volume, and the clean boundaries' energies, which the reports print, failed a check against hot metals, by threefold in W and Mo.", "properties": {"free energy of segregation to the boundaries": {"bar": "unchecked", "least_change_taken_as_resolved": "0.7 eV"}}, "failed": {"a clean boundary's energy": "an error in a change of 0.60 in the logarithm, against a bar of 0.30 and 0.50 for predicting no change"}}, "limits": "Three ordered boundaries stand for a polycrystal's. The sites fill independently, so solutes neither attract nor repel one another, beyond their own images 5 to 10 Å away. Whether the solute would dissolve or precipitate isn't tested. A site is set aside if the boundary rebuilds around it and stays so without the solute. In the small cell one grain can slide about 1 Å towards a solute. Such sites are kept, and their number is rough. A solute with no preference comes out near −0.05 eV, since the sites that are counted can make several monolayers. The boundaries in Ti, hcp Co and Au include twins or other boundaries of low energy, since some that are more general rebuild in the potential. r²SCAN in the DFT code gives hcp Co a fault of −75 mJ/m², against a measured 27 (Korner 1983), and magnetises Pd, which is held nonmagnetic here. The causes are unchecked. A solute with spin starts from one state in each cell, and no lower one is sought. In test cells of non-magnetic metals, of which only Cu's had a grain boundary, other starts lowered none by more than 0.13 eV, except Co in Au (0.7 eV). At the twist boundaries of Ti and hcp Co, the k-mesh lacks some of the cell's symmetry along its long axis, which the DFT code may warn of. The effect wasn't measured.", "values": [{"property": "volume that one dissolved atom adds", "value": 8.716, "unit": "Å³"}, {"property": "free energy of segregation to the boundaries", "value": -0.485, "unit": "eV"}, {"property": "segregation energy at the deepest site that was calculated", "value": -0.607, "unit": "eV"}], "free_energy_of_segregation_eV_by_kelvin": {"400": -0.485, "500": -0.482, "600": -0.478, "700": -0.475, "800": -0.472, "900": -0.469}, "report": "Co is hcp here, with a = 2.471 Å, c = 4.017 Å and a bulk modulus of 233 GPa, and is ferromagnetic, with 1.88 µB an atom.\nIn the grain, Cd (in place of one Co, 12 neighbours at 2.55–2.56 Å and the next at 3.49) changes the volume by +8.72 Å³, or +82% of one Co atom's. The learned potential PET-OMat relaxed that cell, and r²SCAN relaxed it further.\nThe energy to move one Cd from the grain to each site, without vibrations, so that a negative one attracts it. The learned potential PET-OMat picked and first relaxed these sites, and r²SCAN in the DFT code relaxed them further wherever its forces asked for that. A site's number names a place in that clean boundary, and is the same for every solute in this metal. Its count can take in other sites that are nearly alike.\n  (11-22) twin, clean 0.46 J/m² at 0 K:\n    -0.49 eV, counted as 9.9 sites/nm² (in place of one Co, 0.1 Å from site 3, with like sites only 2.48 Å apart, 12 neighbours at 2.58–2.65 Å and the next at 3.37)\n    -0.48 eV, counted as 19.8 sites/nm² (in place of one Co, 0.2 Å from site 1, with like sites only 2.31 Å apart, 12 neighbours at 2.50–2.97 Å and the next at 3.36)\n    -0.10 eV, counted as 19.8 sites/nm² (in place of one Co, 0.1 Å from site 2, with like sites only 2.46 Å apart, 12 neighbours at 2.53–2.61 Å and the next at 3.43)\n    Sites set aside, since the metal stayed rebuilt in the potential once the solute was gone: 2.\n  (10-13) twin, clean 0.31 J/m² at 0 K:\n    -0.61 eV, counted as 5.3 sites/nm² (in place of one Co, 0.0 Å from site 4, with like sites only 2.47 Å apart, 12 neighbours at 2.56–2.64 Å and the next at 3.47)\n    -0.24 eV, counted as 10.7 sites/nm² (in place of one Co, 0.1 Å from site 7, with like sites only 2.45 Å apart, 12 neighbours at 2.52–2.64 Å and the next at 3.41)\n    -0.12 eV, counted as 10.7 sites/nm² (in place of one Co, 0.1 Å from site 1, with like sites only 2.33 Å apart, 11 neighbours at 2.47–2.61 Å and the next at 3.31)\n  Σ7(0001) twist, clean 0.39 J/m² at 0 K:\n    -0.26 eV, counted as 16.2 sites/nm² (in place of one Co, 0.4 Å from site 1, with like sites only 2.26 Å apart, 10 neighbours at 2.43–2.63 Å and the next at 3.14)\n    +0.06 eV, counted as 32.4 sites/nm² (in place of one Co, 0.0 Å from site 4, with like sites only 2.50 Å apart, 12 neighbours at 2.53–2.61 Å and the next at 3.36)\n    +0.10 eV, counted as 5.4 sites/nm² (in place of one Co, 0.1 Å from site 3, 12 neighbours at 2.51–2.59 Å and the next at 3.49)\n    Sites set aside, since the metal stayed rebuilt in the potential once the solute was gone: 1.\nTo the three boundaries together, at 400 K and a quarter of a monolayer, the free energy of segregation is -0.48 eV. It would be -0.47 without the vibrations and thermal expansion, which are the learned potential's, on the structures that it relaxed.\nThe isotherm gives every solute a lone atom's energy, even on neighbouring sites. If only every second one could fill where like sites are marked as close, and no site but those listed, the free energy would be -0.43 eV.", "cells": [{"cell": "clean grain", "dft_version": "0.2.0", "k_mesh": [7, 7, 5], "energy_eV": -492626.2541884353, "stress_GPa": [[-0.0817, 0.0, -0.0], [0.0, -0.0817, -0.0], [-0.0, -0.0, -0.3744]], "total_site_moment_bohr_magnetons": 180.86, "start_made_by": "the ideal lattice", "start_angstrom": {"symbols": ["Co", "Co", "Co", "Co", "Co", "Co", "Co", "Co", "Co", "Co", "Co", "Co", "Co", "Co", "Co", "Co", "Co", "Co", "Co", "Co", "Co", "Co", "Co", "Co", "Co", "Co", "Co", "Co", "Co", "Co", "Co", "Co", "Co", "Co", "Co", "Co", "Co", "Co", "Co", "Co", "Co", "Co", "Co", "Co", "Co", "Co", "Co", "Co", "Co", "Co", "Co", "Co", "Co", "Co", "Co", "Co", "Co", "Co", "Co", "Co", "Co", "Co", "Co", "Co", "Co", "Co", "Co", "Co", "Co", "Co", "Co", "Co", "Co", "Co", "Co", "Co", "Co", "Co", "Co", "Co", "Co", "Co", "Co", "Co", "Co", "Co", "Co", "Co", "Co", "Co", "Co", "Co", "Co", "Co", "Co", "Co"], "cell": [[9.8848, 0.0, 0.0], [-4.9424, 8.560488, 0.0], [0.0, 0.0, 12.0507]], "positions": [[0.0, 0.0, 0.0], [0.0, 1.426748, 2.00845], [0.0, 0.0, 4.0169], [0.0, 1.426748, 6.02535], [0.0, 0.0, 8.0338], [0.0, 1.426748, 10.04225], [-1.2356, 2.140122, 0.0], [-1.2356, 3.56687, 2.00845], [-1.2356, 2.140122, 4.0169], [-1.2356, 3.56687, 6.02535], [-1.2356, 2.140122, 8.0338], [-1.2356, 3.56687, 10.04225], [-2.4712, 4.280244, 0.0], [-2.4712, 5.706992, 2.00845], [-2.4712, 4.280244, 4.0169], [-2.4712, 5.706992, 6.02535], [-2.4712, 4.280244, 8.0338], [-2.4712, 5.706992, 10.04225], [-3.7068, 6.420366, 0.0], [-3.7068, 7.847114, 2.00845], [-3.7068, 6.420366, 4.0169], [-3.7068, 7.847114, 6.02535], [-3.7068, 6.420366, 8.0338], [-3.7068, 7.847114, 10.04225], [2.4712, 0.0, 0.0], [2.4712, 1.426748, 2.00845], [2.4712, 0.0, 4.0169], [2.4712, 1.426748, 6.02535], [2.4712, 0.0, 8.0338], [2.4712, 1.426748, 10.04225], [1.2356, 2.140122, 0.0], [1.2356, 3.56687, 2.00845], [1.2356, 2.140122, 4.0169], [1.2356, 3.56687, 6.02535], [1.2356, 2.140122, 8.0338], [1.2356, 3.56687, 10.04225], [0.0, 4.280244, 0.0], [0.0, 5.706992, 2.00845], [0.0, 4.280244, 4.0169], [0.0, 5.706992, 6.02535], [0.0, 4.280244, 8.0338], [0.0, 5.706992, 10.04225], [-1.2356, 6.420366, 0.0], [-1.2356, 7.847114, 2.00845], [-1.2356, 6.420366, 4.0169], [-1.2356, 7.847114, 6.02535], [-1.2356, 6.420366, 8.0338], [-1.2356, 7.847114, 10.04225], [4.9424, 0.0, 0.0], [4.9424, 1.426748, 2.00845], [4.9424, 0.0, 4.0169], [4.9424, 1.426748, 6.02535], [4.9424, 0.0, 8.0338], [4.9424, 1.426748, 10.04225], [3.7068, 2.140122, 0.0], [3.7068, 3.56687, 2.00845], [3.7068, 2.140122, 4.0169], [3.7068, 3.56687, 6.02535], [3.7068, 2.140122, 8.0338], [3.7068, 3.56687, 10.04225], [2.4712, 4.280244, 0.0], [2.4712, 5.706992, 2.00845], [2.4712, 4.280244, 4.0169], [2.4712, 5.706992, 6.02535], [2.4712, 4.280244, 8.0338], [2.4712, 5.706992, 10.04225], [1.2356, 6.420366, 0.0], [1.2356, 7.847114, 2.00845], [1.2356, 6.420366, 4.0169], [1.2356, 7.847114, 6.02535], [1.2356, 6.420366, 8.0338], [1.2356, 7.847114, 10.04225], [7.4136, 0.0, 0.0], [7.4136, 1.426748, 2.00845], [7.4136, 0.0, 4.0169], [7.4136, 1.426748, 6.02535], [7.4136, 0.0, 8.0338], [7.4136, 1.426748, 10.04225], [6.178, 2.140122, 0.0], [6.178, 3.56687, 2.00845], [6.178, 2.140122, 4.0169], [6.178, 3.56687, 6.02535], [6.178, 2.140122, 8.0338], [6.178, 3.56687, 10.04225], [4.9424, 4.280244, 0.0], [4.9424, 5.706992, 2.00845], [4.9424, 4.280244, 4.0169], [4.9424, 5.706992, 6.02535], [4.9424, 4.280244, 8.0338], [4.9424, 5.706992, 10.04225], [3.7068, 6.420366, 0.0], [3.7068, 7.847114, 2.00845], [3.7068, 6.420366, 4.0169], [3.7068, 7.847114, 6.02535], [3.7068, 6.420366, 8.0338], [3.7068, 7.847114, 10.04225]]}, "relaxed_by_dft_angstrom": {"symbols": ["Co", "Co", "Co", "Co", "Co", "Co", "Co", "Co", "Co", "Co", "Co", "Co", "Co", "Co", "Co", "Co", "Co", "Co", "Co", "Co", "Co", "Co", "Co", "Co", "Co", "Co", "Co", "Co", "Co", "Co", "Co", "Co", "Co", "Co", "Co", "Co", "Co", "Co", "Co", "Co", "Co", "Co", "Co", "Co", "Co", "Co", "Co", "Co", "Co", "Co", "Co", "Co", "Co", "Co", "Co", "Co", "Co", "Co", "Co", "Co", "Co", "Co", "Co", "Co", "Co", "Co", "Co", "Co", "Co", "Co", "Co", "Co", "Co", "Co", "Co", "Co", "Co", "Co", "Co", "Co", "Co", "Co", "Co", "Co", "Co", "Co", "Co", "Co", "Co", "Co", "Co", "Co", "Co", "Co", "Co", "Co"], "cell": [[9.8848, 0.0, 0.0], [-4.9424, 8.560488, 0.0], [0.0, 0.0, 12.0507]], "positions": [[-0.0, 0.0, -0.0], [-0.0, 1.426748, 2.00845], [-0.0, 0.0, 4.0169], [-0.0, 1.426748, 6.02535], [-0.0, 0.0, 8.0338], [-0.0, 1.426748, 10.04225], [-1.2356, 2.140122, -0.0], [-1.2356, 3.56687, 2.00845], [-1.2356, 2.140122, 4.0169], [-1.2356, 3.56687, 6.02535], [-1.2356, 2.140122, 8.0338], [-1.2356, 3.56687, 10.04225], [-2.4712, 4.280244, -0.0], [-2.4712, 5.706992, 2.00845], [-2.4712, 4.280244, 4.0169], [-2.4712, 5.706992, 6.02535], [-2.4712, 4.280244, 8.0338], [-2.4712, 5.706992, 10.04225], [-3.7068, 6.420366, -0.0], [-3.7068, 7.847114, 2.00845], [-3.7068, 6.420366, 4.0169], [-3.7068, 7.847114, 6.02535], [-3.7068, 6.420366, 8.0338], [-3.7068, 7.847114, 10.04225], [2.4712, 0.0, -0.0], [2.4712, 1.426748, 2.00845], [2.4712, 0.0, 4.0169], [2.4712, 1.426748, 6.02535], [2.4712, 0.0, 8.0338], [2.4712, 1.426748, 10.04225], [1.2356, 2.140122, -0.0], [1.2356, 3.56687, 2.00845], [1.2356, 2.140122, 4.0169], [1.2356, 3.56687, 6.02535], [1.2356, 2.140122, 8.0338], [1.2356, 3.56687, 10.04225], [-0.0, 4.280244, -0.0], [-0.0, 5.706992, 2.00845], [-0.0, 4.280244, 4.0169], [-0.0, 5.706992, 6.02535], [-0.0, 4.280244, 8.0338], [-0.0, 5.706992, 10.04225], [-1.2356, 6.420366, -0.0], [-1.2356, 7.847114, 2.00845], [-1.2356, 6.420366, 4.0169], [-1.2356, 7.847114, 6.02535], [-1.2356, 6.420366, 8.0338], [-1.2356, 7.847114, 10.04225], [4.9424, 0.0, -0.0], [4.9424, 1.426748, 2.00845], [4.9424, 0.0, 4.0169], [4.9424, 1.426748, 6.02535], [4.9424, 0.0, 8.0338], [4.9424, 1.426748, 10.04225], [3.7068, 2.140122, -0.0], [3.7068, 3.56687, 2.00845], [3.7068, 2.140122, 4.0169], [3.7068, 3.56687, 6.02535], [3.7068, 2.140122, 8.0338], [3.7068, 3.56687, 10.04225], [2.4712, 4.280244, -0.0], [2.4712, 5.706992, 2.00845], [2.4712, 4.280244, 4.0169], [2.4712, 5.706992, 6.02535], [2.4712, 4.280244, 8.0338], [2.4712, 5.706992, 10.04225], [1.2356, 6.420366, -0.0], [1.2356, 7.847114, 2.00845], [1.2356, 6.420366, 4.0169], [1.2356, 7.847114, 6.02535], [1.2356, 6.420366, 8.0338], [1.2356, 7.847114, 10.04225], [7.4136, 0.0, -0.0], [7.4136, 1.426748, 2.00845], [7.4136, 0.0, 4.0169], [7.4136, 1.426748, 6.02535], [7.4136, 0.0, 8.0338], [7.4136, 1.426748, 10.04225], [6.178, 2.140122, -0.0], [6.178, 3.56687, 2.00845], [6.178, 2.140122, 4.0169], [6.178, 3.56687, 6.02535], [6.178, 2.140122, 8.0338], [6.178, 3.56687, 10.04225], [4.9424, 4.280244, -0.0], [4.9424, 5.706992, 2.00845], [4.9424, 4.280244, 4.0169], [4.9424, 5.706992, 6.02535], [4.9424, 4.280244, 8.0338], [4.9424, 5.706992, 10.04225], [3.7068, 6.420366, -0.0], [3.7068, 7.847114, 2.00845], [3.7068, 6.420366, 4.0169], [3.7068, 7.847114, 6.02535], [3.7068, 6.420366, 8.0338], [3.7068, 7.847114, 10.04225]]}}, {"cell": "grain with one Cd", "site": "in place of one Co, 12 neighbours at 2.55–2.56 Å and the next at 3.49", "energy_from_the_grain_eV": 0.0, "dft_version": "0.2.0", "k_mesh": [7, 7, 5], "energy_eV": -495761.1025900791, "stress_GPa": [[-2.1301, -0.0, -0.0], [-0.0, -2.1301, -0.0], [-0.0, -0.0, -2.2422]], "total_site_moment_bohr_magnetons": 178.7, "start_made_by": "relaxation in the learned potential PET-OMat", "start_angstrom": {"symbols": ["Cd", "Co", "Co", "Co", "Co", "Co", "Co", "Co", "Co", "Co", "Co", "Co", "Co", "Co", "Co", "Co", "Co", "Co", "Co", "Co", "Co", "Co", "Co", "Co", "Co", "Co", "Co", "Co", "Co", "Co", "Co", "Co", "Co", "Co", "Co", "Co", "Co", "Co", "Co", "Co", "Co", "Co", "Co", "Co", "Co", "Co", "Co", "Co", "Co", "Co", "Co", "Co", "Co", "Co", "Co", "Co", "Co", "Co", "Co", "Co", "Co", "Co", "Co", "Co", "Co", "Co", "Co", "Co", "Co", "Co", "Co", "Co", "Co", "Co", "Co", "Co", "Co", "Co", "Co", "Co", "Co", "Co", "Co", "Co", "Co", "Co", "Co", "Co", "Co", "Co", "Co", "Co", "Co", "Co", "Co", "Co"], "cell": [[9.8848, 0.0, 0.0], [-4.9424, 8.560488, 0.0], [0.0, 0.0, 12.0507]], "positions": [[0.000944, 0.003896, 0.004883], [0.000944, 1.480649, 2.11099], [0.000944, 0.003896, 4.042836], [0.000944, 1.435051, 6.030233], [0.000944, 0.003896, 8.017631], [0.000944, 1.480649, 9.949476], [-1.272165, 2.225532, 0.004883], [-1.23609, 3.580125, 2.025169], [-1.243719, 2.150572, 4.038064], [-1.234068, 3.575882, 6.030233], [-1.243719, 2.150572, 8.022403], [-1.23609, 3.580125, 10.035297], [-2.46655, 4.28628, 0.004883], [-2.462868, 5.704968, 2.025169], [-2.472305, 4.282958, 4.02803], [-2.465532, 5.70884, 6.030233], [-2.472305, 4.282958, 8.032436], [-2.462868, 5.704968, 10.035297], [-3.654018, 6.351022, 0.004883], [-3.662551, 7.826008, 2.11099], [-3.704712, 6.413137, 4.038064], [-3.70204, 7.848807, 6.030233], [-3.704712, 6.413137, 8.022403], [-3.662551, 7.826008, 9.949476], [2.561491, -0.004377, 0.004883], [2.468332, 1.428444, 2.00642], [2.482351, 0.008468, 4.038064], [2.476038, 1.432892, 6.030233], [2.482351, 0.008468, 8.022403], [2.468332, 1.428444, 10.054046], [1.274053, 2.225532, 0.004883], [1.237978, 3.580125, 2.025169], [1.245607, 2.150572, 4.038064], [1.235956, 3.575882, 6.030233], [1.245607, 2.150572, 8.022403], [1.237978, 3.580125, 10.035297], [0.000944, 4.29494, 0.004883], [0.000944, 5.710888, 2.01975], [0.000944, 4.285302, 4.026793], [0.000944, 5.710888, 6.030233], [0.000944, 4.285302, 8.033674], [0.000944, 5.710888, 10.040716], [-1.225304, 6.418863, 0.004883], [-1.225835, 7.847573, 2.025169], [-1.23365, 6.423682, 4.026793], [-1.23052, 7.847943, 6.030233], [-1.23365, 6.423682, 8.033674], [-1.225835, 7.847573, 10.035297], [4.943344, -0.000383, 0.004883], [4.943344, 1.429092, 2.015649], [4.943344, 0.006262, 4.02803], [4.943344, 1.432457, 6.030233], [4.943344, 0.006262, 8.032436], [4.943344, 1.429092, 10.044817], [3.714624, 2.14799, 0.004883], [3.7064, 3.571543, 2.015649], [3.708851, 2.144657, 4.017975], [3.709313, 3.56986, 6.030233], [3.708851, 2.144657, 8.042491], [3.7064, 3.571543, 10.044817], [2.468438, 4.28628, 0.004883], [2.464757, 5.704968, 2.025169], [2.474193, 4.282958, 4.02803], [2.46742, 5.70884, 6.030233], [2.474193, 4.282958, 8.032436], [2.464757, 5.704968, 10.035297], [1.227192, 6.418863, 0.004883], [1.227723, 7.847573, 2.025169], [1.235538, 6.423682, 4.026793], [1.232408, 7.847943, 6.030233], [1.235538, 6.423682, 8.033674], [1.227723, 7.847573, 10.035297], [7.325197, -0.004377, 0.004883], [7.418356, 1.428444, 2.00642], [7.404337, 0.008468, 4.038064], [7.41065, 1.432892, 6.030233], [7.404337, 0.008468, 8.022403], [7.418356, 1.428444, 10.054046], [6.172065, 2.14799, 0.004883], [6.180289, 3.571543, 2.015649], [6.177837, 2.144657, 4.017975], [6.177375, 3.56986, 6.030233], [6.177837, 2.144657, 8.042491], [6.180289, 3.571543, 10.044817], [4.943344, 4.276197, 0.004883], [4.943344, 5.71529, 2.00642], [4.943344, 4.282862, 4.017975], [4.943344, 5.706392, 6.030233], [4.943344, 4.282862, 8.042491], [4.943344, 5.71529, 10.054046], [3.655906, 6.351022, 0.004883], [3.664439, 7.826008, 2.11099], [3.7066, 6.413137, 4.038064], [3.703928, 7.848807, 6.030233], [3.7066, 6.413137, 8.022403], [3.664439, 7.826008, 9.949476]]}, "relaxed_by_dft_angstrom": {"symbols": ["Cd", "Co", "Co", "Co", "Co", "Co", "Co", "Co", "Co", "Co", "Co", "Co", "Co", "Co", "Co", "Co", "Co", "Co", "Co", "Co", "Co", "Co", "Co", "Co", "Co", "Co", "Co", "Co", "Co", "Co", "Co", "Co", "Co", "Co", "Co", "Co", "Co", "Co", "Co", "Co", "Co", "Co", "Co", "Co", "Co", "Co", "Co", "Co", "Co", "Co", "Co", "Co", "Co", "Co", "Co", "Co", "Co", "Co", "Co", "Co", "Co", "Co", "Co", "Co", "Co", "Co", "Co", "Co", "Co", "Co", "Co", "Co", "Co", "Co", "Co", "Co", "Co", "Co", "Co", "Co", "Co", "Co", "Co", "Co", "Co", "Co", "Co", "Co", "Co", "Co", "Co", "Co", "Co", "Co", "Co", "Co"], "cell": [[9.8848, 0.0, 0.0], [-4.9424, 8.560488, 0.0], [0.0, 0.0, 12.0507]], "positions": [[0.000944, 0.003896, 0.004883], [0.000944, 1.476751, 2.099776], [0.000944, 0.003896, 4.070305], [0.000944, 1.442193, 6.030233], [0.000944, 0.003896, 7.990161], [0.000944, 1.476751, 9.96069], [-1.259463, 2.222373, 0.004883], [-1.237473, 3.584209, 2.021416], [-1.245316, 2.147064, 4.024171], [-1.235328, 3.576428, 6.030233], [-1.245316, 2.147064, 8.036295], [-1.237473, 3.584209, 10.03905], [-2.474995, 4.281405, 0.004883], [-2.460023, 5.701728, 2.021416], [-2.471285, 4.283546, 4.025999], [-2.465689, 5.707476, 6.030233], [-2.471285, 4.283546, 8.034467], [-2.460023, 5.701728, 10.03905], [-3.650403, 6.363602, 0.004883], [-3.665926, 7.827957, 2.099776], [-3.708548, 6.413507, 4.024171], [-3.695855, 7.845236, 6.030233], [-3.708548, 6.413507, 8.036295], [-3.665926, 7.827957, 9.96069], [2.552404, -0.013797, 0.004883], [2.472247, 1.430704, 2.0063], [2.480112, 0.011606, 4.024171], [2.474219, 1.431842, 6.030233], [2.480112, 0.011606, 8.036295], [2.472247, 1.430704, 10.054166], [1.261351, 2.222373, 0.004883], [1.239361, 3.584209, 2.021416], [1.247204, 2.147064, 4.024171], [1.237216, 3.576428, 6.030233], [1.247204, 2.147064, 8.036295], [1.239361, 3.584209, 10.03905], [0.000944, 4.305854, 0.004883], [0.000944, 5.710888, 2.031195], [0.000944, 4.282883, 4.033781], [0.000944, 5.710888, 6.030233], [0.000944, 4.282883, 8.026685], [0.000944, 5.710888, 10.029272], [-1.215852, 6.413406, 0.004883], [-1.221606, 7.846729, 2.021416], [-1.235745, 6.424891, 4.033781], [-1.229417, 7.848762, 6.030233], [-1.235745, 6.424891, 8.026685], [-1.221606, 7.846729, 10.03905], [4.943344, 0.009368, 0.004883], [4.943344, 1.430971, 2.014954], [4.943344, 0.005085, 4.025999], [4.943344, 1.431738, 6.030233], [4.943344, 0.005085, 8.034467], [4.943344, 1.430971, 10.045512], [3.718664, 2.150323, 0.004883], [3.708027, 3.570603, 2.014954], [3.71009, 2.145373, 4.020759], [3.708691, 3.570219, 6.030233], [3.71009, 2.145373, 8.039708], [3.708027, 3.570603, 10.045512], [2.476883, 4.281405, 0.004883], [2.461911, 5.701728, 2.021416], [2.473173, 4.283546, 4.025999], [2.467577, 5.707476, 6.030233], [2.473173, 4.283546, 8.034467], [2.461911, 5.701728, 10.03905], [1.21774, 6.413406, 0.004883], [1.223494, 7.846729, 2.021416], [1.237633, 6.424891, 4.033781], [1.231305, 7.848762, 6.030233], [1.237633, 6.424891, 8.026685], [1.223494, 7.846729, 10.03905], [7.334284, -0.013797, 0.004883], [7.414441, 1.430704, 2.0063], [7.406576, 0.011606, 4.024171], [7.412469, 1.431842, 6.030233], [7.406576, 0.011606, 8.036295], [7.414441, 1.430704, 10.054166], [6.168024, 2.150323, 0.004883], [6.178661, 3.570603, 2.014954], [6.176598, 2.145373, 4.020759], [6.177997, 3.570219, 6.030233], [6.176598, 2.145373, 8.039708], [6.178661, 3.570603, 10.045512], [4.943344, 4.271531, 0.004883], [4.943344, 5.71077, 2.0063], [4.943344, 4.281432, 4.020759], [4.943344, 5.708493, 6.030233], [4.943344, 4.281432, 8.039708], [4.943344, 5.71077, 10.054166], [3.652291, 6.363602, 0.004883], [3.667814, 7.827957, 2.099776], [3.710436, 6.413507, 4.024171], [3.697743, 7.845236, 6.030233], [3.710436, 6.413507, 8.036295], [3.667814, 7.827957, 9.96069]]}}, {"cell": "clean (11-22) twin boundary", "dft_version": "0.2.0", "k_mesh": [5, 5, 2], "energy_eV": -410519.5424346271, "stress_GPa": [[1.3604, -0.0, -0.0], [-0.0, 0.4799, -0.1752], [-0.0, -0.1752, 0.0908]], "total_site_moment_bohr_magnetons": 152.52, "start_made_by": "relaxation in the learned potential PET-OMat", "start_angstrom": {"symbols": ["Co", "Co", "Co", "Co", "Co", "Co", "Co", "Co", "Co", "Co", "Co", "Co", "Co", "Co", "Co", "Co", "Co", "Co", "Co", "Co", "Co", "Co", "Co", "Co", "Co", "Co", "Co", "Co", "Co", "Co", "Co", "Co", "Co", "Co", "Co", "Co", "Co", "Co", "Co", "Co", "Co", "Co", "Co", "Co", "Co", "Co", "Co", "Co", "Co", "Co", "Co", "Co", "Co", "Co", "Co", "Co", "Co", "Co", "Co", "Co", "Co", "Co", "Co", "Co", "Co", "Co", "Co", "Co", "Co", "Co", "Co", "Co", "Co", "Co", "Co", "Co", "Co", "Co", "Co", "Co"], "cell": [[4.280244, 4.716176, -0.0], [-4.280244, 4.716176, -0.0], [0.0, 0.786029, 21.322806]], "positions": [[0.723944, 2.575243, 16.57412], [1.429356, 4.933331, 16.57412], [-1.423323, 6.639956, 17.659697], [-0.703622, 8.998044, 17.659697], [-3.556902, 5.983425, 18.693677], [1.429957, 3.625337, 18.693677], [2.86173, 5.321001, 19.757704], [-0.70843, 7.679089, 19.757704], [0.722395, 4.665199, 20.803039], [-2.849339, 7.023287, 20.803039], [2.862517, 3.218918, 0.538792], [-0.709217, 5.577006, 0.538792], [0.721608, 2.563116, 1.584127], [-2.848552, 4.921204, 1.584127], [-1.41678, 6.616868, 2.648154], [3.570079, 4.25878, 2.648154], [0.716799, 1.244161, 3.682134], [1.4365, 3.602249, 3.682134], [-1.416178, 5.308874, 4.767712], [-0.710766, 7.666962, 4.767712], [3.580911, 5.60091, 15.579038], [-1.427612, 7.958998, 15.579038], [0.703545, 3.863299, 14.423604], [-2.830489, 6.221387, 14.423604], [-1.425213, 7.945922, 13.262714], [-0.701731, 5.587834, 13.262714], [0.724181, 2.568097, 12.275909], [1.429119, 4.926185, 12.275909], [-1.421159, 6.626844, 11.177672], [-0.705785, 8.984932, 11.177672], [0.718963, 1.257273, 10.164159], [1.434337, 3.615361, 10.164159], [-1.415941, 5.31602, 9.065922], [-0.711003, 7.674108, 9.065922], [0.714909, 4.65437, 8.079118], [1.438391, 2.296283, 8.079118], [2.843667, 4.020818, 6.918227], [-0.690367, 6.378906, 6.918227], [1.440789, 2.283207, 5.762793], [-3.567734, 4.641295, 5.762793], [0.723944, 7.291419, 16.57412], [-2.850888, 4.933331, 16.57412], [2.856921, 6.639956, 17.659697], [-0.703622, 4.281868, 17.659697], [0.723342, 5.983425, 18.693677], [1.429957, 8.341513, 18.693677], [-1.418514, 5.321001, 19.757704], [-0.70843, 2.962913, 19.757704], [0.722395, 9.381375, 20.803039], [1.430905, 7.023287, 20.803039], [-1.417727, 3.218918, 0.538792], [-0.709217, 0.86083, 0.538792], [0.721608, 7.279292, 1.584127], [1.431692, 4.921204, 1.584127], [-1.41678, 1.900692, 2.648154], [-0.710165, 4.25878, 2.648154], [0.716799, 5.960337, 3.682134], [-2.843743, 3.602249, 3.682134], [2.864065, 5.308874, 4.767712], [-0.710766, 2.950786, 4.767712], [-0.699333, 5.60091, 15.579038], [-1.427612, 3.242822, 15.579038], [0.703545, 8.579475, 14.423604], [1.449755, 6.221387, 14.423604], [-1.425213, 3.229747, 13.262714], [3.578513, 5.587834, 13.262714], [0.724181, 7.284273, 12.275909], [-2.851125, 4.926185, 12.275909], [2.859085, 6.626844, 11.177672], [-0.705785, 4.268756, 11.177672], [0.718963, 5.973449, 10.164159], [-2.845907, 3.615361, 10.164159], [2.864303, 5.31602, 9.065922], [-0.711003, 2.957932, 9.065922], [-3.565335, 4.65437, 8.079118], [1.438391, 7.012458, 8.079118], [-1.436577, 4.020818, 6.918227], [-0.690367, 1.66273, 6.918227], [1.440789, 6.999383, 5.762793], [0.71251, 4.641295, 5.762793]]}, "relaxed_by_dft_angstrom": {"symbols": ["Co", "Co", "Co", "Co", "Co", "Co", "Co", "Co", "Co", "Co", "Co", "Co", "Co", "Co", "Co", "Co", "Co", "Co", "Co", "Co", "Co", "Co", "Co", "Co", "Co", "Co", "Co", "Co", "Co", "Co", "Co", "Co", "Co", "Co", "Co", "Co", "Co", "Co", "Co", "Co", "Co", "Co", "Co", "Co", "Co", "Co", "Co", "Co", "Co", "Co", "Co", "Co", "Co", "Co", "Co", "Co", "Co", "Co", "Co", "Co", "Co", "Co", "Co", "Co", "Co", "Co", "Co", "Co", "Co", "Co", "Co", "Co", "Co", "Co", "Co", "Co", "Co", "Co", "Co", "Co"], "cell": [[4.280244, 4.716176, 0.0], [-4.280244, 4.716176, 0.0], [0.0, 0.786029, 21.322806]], "positions": [[0.732962, 2.529974, 16.562484], [1.420337, 4.888062, 16.562484], [-1.426936, 6.599823, 17.658093], [-0.700009, 8.957911, 17.658093], [-3.56011, 5.962594, 18.68955], [1.433165, 3.604506, 18.68955], [2.861705, 5.31477, 19.758347], [-0.708406, 7.672858, 19.758347], [0.724321, 4.660887, 20.80102], [-2.851266, 7.018975, 20.80102], [2.864443, 3.22323, 0.540811], [-0.711144, 5.581318, 0.540811], [0.721583, 2.569347, 1.583484], [-2.848528, 4.927435, 1.583484], [-1.419988, 6.637699, 2.652281], [3.573287, 4.279611, 2.652281], [0.713186, 1.284294, 3.683738], [1.440113, 3.642382, 3.683738], [-1.40716, 5.354143, 4.779347], [-0.719785, 7.712231, 4.779347], [3.563577, 5.572901, 15.574572], [-1.410278, 7.930989, 15.574572], [0.697778, 3.814383, 14.421093], [-2.824722, 6.172471, 14.421093], [-1.410593, 7.943969, 13.262418], [-0.716351, 5.585881, 13.262418], [0.733114, 2.537089, 12.284213], [1.420186, 4.895177, 12.284213], [-1.429402, 6.611504, 11.176826], [-0.697543, 8.969592, 11.176826], [0.71072, 1.272613, 10.165005], [1.442579, 3.630701, 10.165005], [-1.407008, 5.347028, 9.057618], [-0.719936, 7.705116, 9.057618], [0.729529, 4.656324, 8.079413], [1.423771, 2.298236, 8.079413], [2.8379, 4.069734, 6.920738], [-0.6846, 6.427822, 6.920738], [1.423455, 2.311216, 5.76726], [-3.5504, 4.669304, 5.76726], [0.732962, 7.24615, 16.562484], [-2.859907, 4.888062, 16.562484], [2.853308, 6.599823, 17.658093], [-0.700009, 4.241735, 17.658093], [0.720134, 5.962594, 18.68955], [1.433165, 8.320682, 18.68955], [-1.418539, 5.31477, 19.758347], [-0.708406, 2.956682, 19.758347], [0.724321, 9.377063, 20.80102], [1.428978, 7.018975, 20.80102], [-1.415801, 3.22323, 0.540811], [-0.711144, 0.865142, 0.540811], [0.721583, 7.285523, 1.583484], [1.431716, 4.927435, 1.583484], [-1.419988, 1.921523, 2.652281], [-0.706957, 4.279611, 2.652281], [0.713186, 6.00047, 3.683738], [-2.840131, 3.642382, 3.683738], [2.873084, 5.354143, 4.779347], [-0.719785, 2.996055, 4.779347], [-0.716667, 5.572901, 15.574572], [-1.410278, 3.214813, 15.574572], [0.697778, 8.530559, 14.421093], [1.455522, 6.172471, 14.421093], [-1.410593, 3.227793, 13.262418], [3.563893, 5.585881, 13.262418], [0.733114, 7.253265, 12.284213], [-2.860058, 4.895177, 12.284213], [2.850842, 6.611504, 11.176826], [-0.697543, 4.253416, 11.176826], [0.71072, 5.988789, 10.165005], [-2.837665, 3.630701, 10.165005], [2.873236, 5.347028, 9.057618], [-0.719936, 2.98894, 9.057618], [-3.550715, 4.656324, 8.079413], [1.423771, 7.014412, 8.079413], [-1.442344, 4.069734, 6.920738], [-0.6846, 1.711646, 6.920738], [1.423455, 7.027392, 5.76726], [0.729844, 4.669304, 5.76726]]}}, {"cell": "(11-22) twin boundary with one Cd", "site": "in place of one Co, 0.1 Å from site 3, with like sites only 2.48 Å apart, 12 neighbours at 2.58–2.65 Å and the next at 3.37", "energy_from_the_grain_eV": -0.487, "dft_version": "0.2.0", "k_mesh": [5, 5, 2], "energy_eV": -413654.8771233008, "stress_GPa": [[-1.1294, -0.2634, -0.0104], [-0.2634, -1.5134, -0.01], [-0.0104, -0.01, -2.336]], "total_site_moment_bohr_magnetons": 150.03, "start_made_by": "relaxation in the learned potential PET-OMat", "start_angstrom": {"symbols": ["Co", "Co", "Co", "Co", "Co", "Co", "Co", "Co", "Co", "Co", "Co", "Co", "Co", "Co", "Co", "Co", "Co", "Co", "Co", "Co", "Co", "Co", "Co", "Co", "Co", "Co", "Co", "Co", "Co", "Co", "Co", "Co", "Co", "Co", "Co", "Co", "Co", "Co", "Co", "Co", "Co", "Co", "Co", "Co", "Co", "Co", "Co", "Co", "Co", "Co", "Co", "Co", "Co", "Co", "Co", "Co", "Co", "Co", "Co", "Co", "Co", "Co", "Co", "Cd", "Co", "Co", "Co", "Co", "Co", "Co", "Co", "Co", "Co", "Co", "Co", "Co", "Co", "Co", "Co", "Co"], "cell": [[4.280244, 4.716176, 0.0], [-4.280244, 4.716176, 0.0], [0.0, 0.786029, 21.322806]], "positions": [[0.758048, 2.533886, 16.609747], [1.424388, 4.850883, 16.673333], [-1.422889, 6.602606, 17.699011], [-0.701178, 8.959928, 17.70574], [-3.561505, 5.964966, 18.729106], [1.436901, 3.601077, 18.739044], [2.860701, 5.319667, 19.791783], [-0.706024, 7.675092, 19.793722], [0.721689, 4.6593, 20.831845], [-2.849911, 7.015794, 20.834373], [2.861922, 3.222837, 0.562734], [-0.709207, 5.581196, 0.564101], [0.718719, 2.568949, 1.601018], [-2.846821, 4.926977, 1.59993], [-1.422555, 6.636814, 2.663173], [3.574338, 4.279026, 2.662298], [0.710289, 1.282136, 3.688194], [1.442012, 3.641228, 3.687594], [-1.408782, 5.353028, 4.77847], [-0.718635, 7.711964, 4.777573], [3.669133, 5.559858, 15.634689], [-1.39323, 7.949928, 15.588737], [0.631351, 3.667573, 14.426624], [-2.788129, 6.170907, 14.425388], [-1.393766, 7.971623, 13.260185], [-0.76782, 5.575742, 13.220698], [0.758393, 2.548568, 12.247552], [1.42524, 4.864408, 12.183265], [-1.425241, 6.622793, 11.146916], [-0.697399, 8.979111, 11.139727], [0.709196, 1.282908, 10.1367], [1.446423, 3.634123, 10.125356], [-1.406608, 5.359749, 9.033508], [-0.718143, 7.71556, 9.032365], [0.72773, 4.662417, 8.059028], [1.423681, 2.302894, 8.055421], [2.835391, 4.072849, 6.908774], [-0.682827, 6.43092, 6.90663], [1.424988, 2.30796, 5.757013], [-3.551953, 4.665437, 5.759817], [0.710238, 7.286347, 16.659502], [-2.845136, 4.890027, 16.615377], [2.85777, 6.598485, 17.680711], [-0.691459, 4.236435, 17.711623], [0.722809, 5.967107, 18.737744], [1.438482, 8.32269, 18.737498], [-1.418735, 5.319573, 19.792805], [-0.708774, 2.954323, 19.790775], [0.722004, 9.377762, 20.830589], [1.430621, 7.01906, 20.834045], [-1.417886, 3.222979, 0.562765], [-0.709848, 0.864865, 0.56388], [0.718703, 7.285646, 1.600884], [1.433426, 4.926657, 1.600323], [-1.422714, 1.920732, 2.663124], [-0.705894, 4.278917, 2.662616], [0.710273, 5.99848, 3.687551], [-2.838494, 3.641537, 3.687588], [2.871977, 5.352587, 4.778459], [-0.718623, 2.996026, 4.777705], [-0.772064, 5.553029, 15.626199], [-1.383244, 3.255991, 15.63303], [0.730318, 8.612122, 14.425423], [1.475694, 6.113725, 14.427181], [-1.385013, 3.279297, 13.215178], [3.669532, 5.582734, 13.21249], [0.710674, 7.300822, 12.198077], [-2.844306, 4.904594, 12.240871], [2.85473, 6.618614, 11.166249], [-0.688836, 4.256019, 11.133666], [0.713814, 6.000843, 10.127376], [-2.832033, 3.640263, 10.126443], [2.872112, 5.360121, 9.034891], [-0.720528, 2.994258, 9.035092], [-3.552391, 4.666494, 8.060748], [1.422936, 7.022816, 8.054987], [-1.444694, 4.073066, 6.908852], [-0.683813, 1.714325, 6.906969], [1.425489, 7.023872, 5.755769], [0.728015, 4.666361, 5.758783]]}, "relaxed_by_dft_angstrom": {"symbols": ["Co", "Co", "Co", "Co", "Co", "Co", "Co", "Co", "Co", "Co", "Co", "Co", "Co", "Co", "Co", "Co", "Co", "Co", "Co", "Co", "Co", "Co", "Co", "Co", "Co", "Co", "Co", "Co", "Co", "Co", "Co", "Co", "Co", "Co", "Co", "Co", "Co", "Co", "Co", "Co", "Co", "Co", "Co", "Co", "Co", "Co", "Co", "Co", "Co", "Co", "Co", "Co", "Co", "Co", "Co", "Co", "Co", "Co", "Co", "Co", "Co", "Co", "Co", "Cd", "Co", "Co", "Co", "Co", "Co", "Co", "Co", "Co", "Co", "Co", "Co", "Co", "Co", "Co", "Co", "Co"], "cell": [[4.280244, 4.716176, 0.0], [-4.280244, 4.716176, 0.0], [0.0, 0.786029, 21.322806]], "positions": [[0.757445, 2.535844, 16.625135], [1.427722, 4.847802, 16.685479], [-1.415516, 6.5997, 17.700899], [-0.699766, 8.94885, 17.71576], [-3.561941, 5.955882, 18.729367], [1.441379, 3.579979, 18.750723], [2.859048, 5.315157, 19.796588], [-0.705499, 7.660607, 19.799228], [0.717997, 4.659225, 20.835583], [-2.850339, 7.008993, 20.840352], [2.855218, 3.223068, 0.565389], [-0.709593, 5.580056, 0.569493], [0.712016, 2.57153, 1.602292], [-2.847544, 4.926948, 1.602388], [-1.431337, 6.638436, 2.663323], [3.574562, 4.27729, 2.661168], [0.700899, 1.292889, 3.688959], [1.440813, 3.651277, 3.688884], [-1.416345, 5.364899, 4.779054], [-0.721882, 7.723019, 4.779291], [3.696081, 5.552223, 15.628127], [-1.389343, 7.9607, 15.595671], [0.650442, 3.64904, 14.429758], [-2.743564, 6.170203, 14.429132], [-1.394921, 8.005497, 13.256193], [-0.740998, 5.566552, 13.213421], [0.759122, 2.561142, 12.234363], [1.42547, 4.873916, 12.167319], [-1.420018, 6.625911, 11.141308], [-0.698302, 8.972662, 11.128936], [0.706579, 1.279433, 10.139666], [1.449196, 3.620907, 10.110862], [-1.408644, 5.354512, 9.028592], [-0.723896, 7.706933, 9.021121], [0.723823, 4.653454, 8.055509], [1.419384, 2.283493, 8.050488], [2.826114, 4.082465, 6.904665], [-0.683984, 6.440585, 6.901222], [1.421791, 2.322798, 5.749889], [-3.558746, 4.679415, 5.75835], [0.70526, 7.28819, 16.664545], [-2.845894, 4.897048, 16.640217], [2.8592, 6.596911, 17.686176], [-0.700154, 4.22406, 17.725497], [0.72238, 5.951498, 18.742389], [1.437022, 8.300634, 18.738701], [-1.421897, 5.313174, 19.795877], [-0.706495, 2.943197, 19.79885], [0.715959, 9.377535, 20.834484], [1.430486, 7.012575, 20.838013], [-1.423275, 3.225061, 0.565343], [-0.710561, 0.861632, 0.568482], [0.712696, 7.290036, 1.601364], [1.431966, 4.926921, 1.600419], [-1.432112, 1.922509, 2.662715], [-0.705839, 4.277017, 2.662345], [0.701555, 6.009666, 3.687907], [-2.839996, 3.651803, 3.690199], [2.865645, 5.363141, 4.778552], [-0.722879, 3.00701, 4.780603], [-0.74045, 5.521058, 15.625965], [-1.398668, 3.253441, 15.628197], [0.766336, 8.629009, 14.427581], [1.480714, 6.12365, 14.426768], [-1.398241, 3.290292, 13.227799], [3.701128, 5.58926, 13.220088], [0.703156, 7.315426, 12.196975], [-2.84461, 4.91993, 12.217316], [2.853902, 6.621576, 11.163142], [-0.697844, 4.245697, 11.119896], [0.710708, 5.992348, 10.123086], [-2.834591, 3.625092, 10.123985], [2.869095, 5.360077, 9.029141], [-0.721129, 2.988708, 9.021456], [-3.561931, 4.658508, 8.062857], [1.419661, 7.011689, 8.053667], [-1.454297, 4.085314, 6.905601], [-0.687785, 1.722279, 6.902058], [1.422207, 7.035619, 5.750678], [0.719693, 4.680398, 5.752135]]}}, {"cell": "(11-22) twin boundary with one Cd", "site": "in place of one Co, 0.2 Å from site 1, with like sites only 2.31 Å apart, 12 neighbours at 2.50–2.97 Å and the next at 3.36", "energy_from_the_grain_eV": -0.481, "dft_version": "0.2.0", "k_mesh": [5, 5, 2], "energy_eV": -413654.8238440676, "stress_GPa": [[-1.3516, -0.1972, 0.0286], [-0.1972, -2.0866, 0.008], [0.0286, 0.008, -3.2188]], "total_site_moment_bohr_magnetons": 150.8, "start_made_by": "relaxation in the learned potential PET-OMat", "start_angstrom": {"symbols": ["Co", "Co", "Co", "Co", "Co", "Co", "Co", "Co", "Co", "Co", "Co", "Co", "Co", "Co", "Co", "Co", "Co", "Co", "Co", "Co", "Co", "Co", "Co", "Co", "Co", "Co", "Co", "Co", "Co", "Co", "Co", "Co", "Co", "Co", "Co", "Co", "Co", "Co", "Co", "Co", "Co", "Co", "Co", "Co", "Co", "Co", "Co", "Co", "Co", "Co", "Co", "Co", "Co", "Co", "Co", "Co", "Co", "Co", "Co", "Co", "Co", "Co", "Co", "Co", "Co", "Co", "Co", "Co", "Co", "Co", "Co", "Co", "Co", "Co", "Co", "Co", "Co", "Co", "Co", "Cd"], "cell": [[4.280244, 4.716176, 0.0], [-4.280244, 4.716176, 0.0], [0.0, 0.786029, 21.322806]], "positions": [[0.739052, 2.514, 16.568207], [1.429845, 4.873275, 16.567556], [-1.419002, 6.576053, 17.659615], [-0.690061, 8.934516, 17.657864], [-3.552195, 5.937021, 18.681282], [1.444576, 3.579837, 18.679859], [2.870257, 5.28563, 19.743511], [-0.695522, 7.644931, 19.74396], [0.73496, 4.629916, 20.776776], [-2.83725, 6.987192, 20.776114], [2.874788, 3.187424, 0.512251], [-0.697889, 5.544054, 0.511592], [0.732869, 2.529249, 1.541195], [-2.833312, 4.886575, 1.546608], [-1.401967, 6.596044, 2.610489], [3.58086, 4.237359, 2.6136], [0.723815, 1.238556, 3.632796], [1.461866, 3.557169, 3.601615], [-1.453661, 5.298887, 4.711281], [-0.736879, 7.657123, 4.763378], [3.566258, 5.551695, 15.589192], [-1.400731, 7.907911, 15.588337], [0.700943, 3.833737, 14.444991], [-2.818981, 6.190166, 14.441991], [-1.415077, 8.005087, 13.289062], [-0.707932, 5.646247, 13.286982], [0.728761, 2.587784, 12.326261], [1.421633, 4.949976, 12.324529], [-1.432521, 6.667095, 11.226219], [-0.694314, 9.035362, 11.217077], [0.702215, 1.34144, 10.196688], [1.448235, 3.674857, 10.2402], [-1.43193, 5.425412, 9.111976], [-0.719713, 7.766523, 9.117242], [0.704849, 4.725187, 8.299354], [1.403963, 2.397583, 8.092841], [2.961034, 4.062307, 7.0019], [-0.71066, 6.484848, 6.993594], [1.450429, 2.144478, 5.769066], [-3.583852, 4.630674, 5.739778], [0.738901, 7.230978, 16.568385], [-2.849938, 4.872817, 16.567387], [2.861183, 6.576263, 17.659833], [-0.690076, 4.218375, 17.657476], [0.727977, 5.937995, 18.681198], [1.445104, 8.296049, 18.680329], [-1.408906, 5.285728, 19.743409], [-0.695506, 2.928034, 19.743717], [0.734175, 9.347615, 20.775004], [1.442742, 6.98869, 20.778005], [-1.403489, 3.190698, 0.51054], [-0.697552, 0.825852, 0.51016], [0.731864, 7.24811, 1.544601], [1.441862, 4.888114, 1.545944], [-1.414294, 1.887619, 2.593967], [-0.692401, 4.242299, 2.618799], [0.728226, 6.001048, 3.608692], [-2.846532, 3.606451, 3.638018], [2.937289, 5.337778, 4.704844], [-0.744589, 2.890681, 4.699706], [-0.714027, 5.551811, 15.587494], [-1.400435, 3.191387, 15.58777], [0.700719, 8.552307, 14.442816], [1.459343, 6.193982, 14.443482], [-1.414237, 3.293856, 13.287244], [3.56932, 5.647074, 13.290917], [0.73306, 7.317492, 12.323958], [-2.858141, 4.951513, 12.309297], [2.847147, 6.675116, 11.217165], [-0.697179, 4.30738, 11.20805], [0.710862, 6.06614, 10.235031], [-2.844959, 3.696267, 10.192139], [2.866532, 5.408401, 9.095608], [-0.748526, 3.031595, 9.088442], [-3.549403, 4.748795, 8.104871], [1.395155, 7.071298, 8.100214], [-1.537192, 4.126502, 6.992495], [-0.703029, 1.747493, 6.923391], [1.442532, 7.110492, 5.761561], [0.771703, 4.618989, 5.846234]]}, "relaxed_by_dft_angstrom": {"symbols": ["Co", "Co", "Co", "Co", "Co", "Co", "Co", "Co", "Co", "Co", "Co", "Co", "Co", "Co", "Co", "Co", "Co", "Co", "Co", "Co", "Co", "Co", "Co", "Co", "Co", "Co", "Co", "Co", "Co", "Co", "Co", "Co", "Co", "Co", "Co", "Co", "Co", "Co", "Co", "Co", "Co", "Co", "Co", "Co", "Co", "Co", "Co", "Co", "Co", "Co", "Co", "Co", "Co", "Co", "Co", "Co", "Co", "Co", "Co", "Co", "Co", "Co", "Co", "Co", "Co", "Co", "Co", "Co", "Co", "Co", "Co", "Co", "Co", "Co", "Co", "Co", "Co", "Co", "Co", "Cd"], "cell": [[4.280244, 4.716176, 0.0], [-4.280244, 4.716176, 0.0], [0.0, 0.786029, 21.322806]], "positions": [[0.748213, 2.437262, 16.577737], [1.437268, 4.788601, 16.572084], [-1.41341, 6.498901, 17.663337], [-0.686905, 8.838559, 17.655751], [-3.552965, 5.8706, 18.690262], [1.450126, 3.490302, 18.680435], [2.867468, 5.220931, 19.745852], [-0.690251, 7.554148, 19.737913], [0.729656, 4.575037, 20.784382], [-2.831669, 6.90385, 20.769556], [2.869749, 3.144837, 0.515042], [-0.694254, 5.466918, 0.495863], [0.734518, 2.500437, 1.548523], [-2.834199, 4.828268, 1.538074], [-1.399098, 6.562981, 2.610395], [3.574173, 4.182575, 2.610097], [0.736022, 1.199695, 3.611081], [1.443889, 3.50917, 3.614777], [-1.417242, 5.223715, 4.694505], [-0.750121, 7.592839, 4.726076], [3.556213, 5.410313, 15.590455], [-1.372231, 7.772518, 15.588118], [0.736769, 3.840145, 14.465553], [-2.829674, 6.193911, 14.448832], [-1.388708, 8.195711, 13.315587], [-0.711724, 5.828125, 13.306213], [0.740085, 2.724621, 12.319942], [1.409198, 5.07739, 12.32402], [-1.414595, 6.814835, 11.252706], [-0.703167, 9.182471, 11.231792], [0.681288, 1.484912, 10.188882], [1.457925, 3.776436, 10.255513], [-1.468013, 5.558221, 9.164162], [-0.716955, 7.866328, 9.149284], [0.615159, 4.887375, 8.396335], [1.402318, 2.589011, 8.088958], [3.123124, 4.007482, 6.979224], [-0.79872, 6.411223, 6.97211], [1.431633, 2.06594, 5.772682], [-3.564648, 4.590861, 5.688813], [0.745099, 7.158125, 16.580161], [-2.842699, 4.786371, 16.576932], [2.865202, 6.500296, 17.662912], [-0.685901, 4.119604, 17.650756], [0.72688, 5.868951, 18.692152], [1.450391, 8.204383, 18.682305], [-1.412565, 5.217701, 19.743063], [-0.688588, 2.837302, 19.736246], [0.72884, 9.291082, 20.779187], [1.449372, 6.903137, 20.769431], [-1.414277, 3.136976, 0.511327], [-0.692446, 0.751375, 0.502359], [0.720963, 7.210705, 1.543155], [1.44529, 4.834624, 1.54017], [-1.407844, 1.853165, 2.60195], [-0.69395, 4.180569, 2.589211], [0.742017, 5.935034, 3.64384], [-2.857213, 3.537712, 3.60234], [2.931183, 5.304027, 4.71402], [-0.737044, 2.863469, 4.68765], [-0.72758, 5.407037, 15.583382], [-1.374494, 3.051893, 15.584465], [0.734903, 8.573416, 14.457515], [1.433342, 6.21168, 14.45587], [-1.383422, 3.503933, 13.309729], [3.548072, 5.846823, 13.322725], [0.761001, 7.474006, 12.320658], [-2.868796, 5.103623, 12.280949], [2.865443, 6.819172, 11.211553], [-0.707402, 4.436067, 11.177013], [0.737922, 6.212793, 10.267929], [-2.863286, 3.829763, 10.17117], [2.863015, 5.473724, 9.066005], [-0.789646, 3.085316, 9.051269], [-3.493895, 4.980239, 8.03977], [1.315399, 7.187501, 8.073417], [-1.542633, 4.110837, 6.967463], [-0.782944, 1.748324, 6.91119], [1.411208, 7.068062, 5.73111], [0.807882, 4.545993, 5.931746]]}}, {"cell": "(11-22) twin boundary with one Cd", "site": "in place of one Co, 0.1 Å from site 2, with like sites only 2.46 Å apart, 12 neighbours at 2.53–2.61 Å and the next at 3.43", "energy_from_the_grain_eV": -0.103, "dft_version": "0.2.0", "k_mesh": [5, 5, 2], "energy_eV": -413654.4880553083, "stress_GPa": [[-0.9141, -0.0175, -0.0026], [-0.0175, -1.8099, -0.285], [-0.0026, -0.285, -2.4401]], "total_site_moment_bohr_magnetons": 150.1, "start_made_by": "relaxation in the learned potential PET-OMat", "start_angstrom": {"symbols": ["Co", "Co", "Co", "Co", "Co", "Co", "Co", "Co", "Co", "Co", "Co", "Co", "Co", "Co", "Co", "Co", "Co", "Co", "Co", "Co", "Co", "Co", "Co", "Co", "Co", "Co", "Co", "Co", "Co", "Co", "Co", "Co", "Co", "Co", "Co", "Co", "Co", "Co", "Co", "Co", "Co", "Co", "Co", "Co", "Co", "Co", "Co", "Co", "Co", "Co", "Co", "Co", "Co", "Co", "Co", "Co", "Co", "Co", "Co", "Co", "Co", "Co", "Co", "Co", "Co", "Co", "Co", "Co", "Co", "Co", "Co", "Co", "Cd", "Co", "Co", "Co", "Co", "Co", "Co", "Co"], "cell": [[4.280244, 4.716176, 0.0], [-4.280244, 4.716176, 0.0], [0.0, 0.786029, 21.322806]], "positions": [[0.736682, 2.512797, 16.586972], [1.425975, 4.873408, 16.58588], [-1.421597, 6.5747, 17.678865], [-0.692479, 8.93474, 17.679145], [-3.554631, 5.938441, 18.701839], [1.442236, 3.581128, 18.700182], [2.868133, 5.287674, 19.765697], [-0.698242, 7.646645, 19.763543], [0.73171, 4.631678, 20.800373], [-2.839793, 6.991196, 20.799384], [2.873667, 3.192459, 0.533296], [-0.69888, 5.551088, 0.531242], [0.731707, 2.537831, 1.570444], [-2.836182, 4.895521, 1.568843], [-1.409785, 6.60267, 2.629375], [3.587543, 4.246019, 2.629669], [0.725568, 1.24673, 3.65987], [1.457417, 3.603625, 3.661692], [-1.392914, 5.322832, 4.744968], [-0.702127, 7.674096, 4.737787], [3.564503, 5.548903, 15.610674], [-1.40476, 7.907723, 15.61237], [0.702436, 3.833467, 14.459873], [-2.823633, 6.182916, 14.460374], [-1.418095, 7.99043, 13.314618], [-0.707133, 5.64183, 13.299012], [0.727629, 2.587219, 12.3451], [1.418785, 4.944541, 12.314045], [-1.437483, 6.666567, 11.225471], [-0.684983, 8.98182, 11.283686], [0.759167, 1.342896, 10.235336], [1.383269, 3.63565, 10.240951], [-1.429371, 5.412632, 9.084346], [-0.716679, 7.671106, 9.079185], [0.63328, 4.714545, 8.037933], [1.402629, 2.413036, 8.083684], [2.879371, 4.021737, 6.816902], [-0.718324, 6.420626, 6.894189], [1.438348, 2.266685, 5.738287], [-3.53449, 4.614127, 5.718169], [0.735717, 7.227952, 16.58582], [-2.852507, 4.870268, 16.585926], [2.858118, 6.575914, 17.681039], [-0.69236, 4.21895, 17.676424], [0.725324, 5.938254, 18.702195], [1.442113, 8.297168, 18.700298], [-1.412267, 5.287519, 19.764587], [-0.698035, 2.930959, 19.763597], [0.732086, 9.347946, 20.800421], [1.44031, 6.990836, 20.799091], [-1.407777, 3.192158, 0.533201], [-0.698035, 0.835672, 0.531474], [0.730615, 7.251031, 1.569985], [1.446877, 4.894617, 1.567336], [-1.408418, 1.886892, 2.62881], [-0.691959, 4.249679, 2.624286], [0.725536, 5.955458, 3.65679], [-2.823185, 3.601694, 3.654838], [2.887227, 5.322379, 4.742806], [-0.708787, 2.972303, 4.73281], [-0.717828, 5.549684, 15.601397], [-1.40322, 3.186505, 15.610631], [0.697187, 8.544212, 14.459672], [1.459511, 6.186673, 14.454493], [-1.412627, 3.296032, 13.310775], [3.565383, 5.637468, 13.31058], [0.736805, 7.30238, 12.331628], [-2.861732, 4.9402, 12.32708], [2.850084, 6.709053, 11.279228], [-0.715703, 4.315568, 11.217346], [0.650534, 6.061748, 10.219941], [-2.860539, 3.688829, 10.185984], [2.865395, 5.405165, 9.028034], [-0.733525, 3.137801, 9.063682], [-3.435516, 4.764224, 8.007608], [1.318167, 7.188919, 8.005618], [-1.430939, 4.069025, 6.883203], [-0.625266, 1.766561, 6.803993], [1.434523, 6.967182, 5.733011], [0.743284, 4.623692, 5.746123]]}, "relaxed_by_dft_angstrom": {"symbols": ["Co", "Co", "Co", "Co", "Co", "Co", "Co", "Co", "Co", "Co", "Co", "Co", "Co", "Co", "Co", "Co", "Co", "Co", "Co", "Co", "Co", "Co", "Co", "Co", "Co", "Co", "Co", "Co", "Co", "Co", "Co", "Co", "Co", "Co", "Co", "Co", "Co", "Co", "Co", "Co", "Co", "Co", "Co", "Co", "Co", "Co", "Co", "Co", "Co", "Co", "Co", "Co", "Co", "Co", "Co", "Co", "Co", "Co", "Co", "Co", "Co", "Co", "Co", "Co", "Co", "Co", "Co", "Co", "Co", "Co", "Co", "Co", "Cd", "Co", "Co", "Co", "Co", "Co", "Co", "Co"], "cell": [[4.280244, 4.716176, 0.0], [-4.280244, 4.716176, 0.0], [0.0, 0.786029, 21.322806]], "positions": [[0.737801, 2.498402, 16.586846], [1.429141, 4.85885, 16.586019], [-1.422784, 6.563413, 17.677808], [-0.689009, 8.923277, 17.677788], [-3.556142, 5.934324, 18.70303], [1.445399, 3.576434, 18.70185], [2.866326, 5.281727, 19.764214], [-0.696036, 7.640738, 19.762862], [0.729265, 4.627996, 20.797073], [-2.838259, 6.988515, 20.797911], [2.870918, 3.193638, 0.530429], [-0.697423, 5.552589, 0.528329], [0.728548, 2.541857, 1.566883], [-2.837764, 4.900892, 1.565888], [-1.41301, 6.603447, 2.622251], [3.588361, 4.246378, 2.625708], [0.725692, 1.253713, 3.657929], [1.455939, 3.610383, 3.65609], [-1.396052, 5.327051, 4.743941], [-0.700553, 7.67499, 4.73151], [3.566054, 5.526932, 15.614269], [-1.399934, 7.883061, 15.616003], [0.70479, 3.82673, 14.471404], [-2.820212, 6.177134, 14.469712], [-1.4156, 8.02278, 13.312743], [-0.706282, 5.660035, 13.307136], [0.739306, 2.609592, 12.353815], [1.412313, 4.958186, 12.322155], [-1.429299, 6.667524, 11.250678], [-0.6919, 9.002405, 11.271187], [0.766446, 1.361149, 10.234475], [1.389232, 3.645902, 10.24546], [-1.425164, 5.418399, 9.08458], [-0.731239, 7.678251, 9.089866], [0.640793, 4.735318, 8.03899], [1.387734, 2.416553, 8.086242], [2.897994, 4.011522, 6.833238], [-0.73074, 6.403788, 6.893132], [1.434408, 2.272718, 5.738857], [-3.529516, 4.607686, 5.709637], [0.736694, 7.21352, 16.585959], [-2.850663, 4.855699, 16.586793], [2.857045, 6.565212, 17.679235], [-0.688553, 4.207581, 17.676189], [0.723544, 5.933502, 18.703329], [1.445275, 8.292288, 18.701381], [-1.414345, 5.28153, 19.764262], [-0.695688, 2.925376, 19.763168], [0.730116, 9.344972, 20.797734], [1.442184, 6.987576, 20.795248], [-1.411119, 3.194231, 0.531719], [-0.697441, 0.837282, 0.528672], [0.728284, 7.253661, 1.562373], [1.446419, 4.896783, 1.560553], [-1.412485, 1.882726, 2.625924], [-0.692929, 4.250116, 2.620548], [0.72421, 5.956181, 3.6452], [-2.830269, 3.603696, 3.645243], [2.884074, 5.326722, 4.740278], [-0.718985, 2.973293, 4.719008], [-0.714415, 5.525038, 15.608524], [-1.40232, 3.164996, 15.612992], [0.70103, 8.539222, 14.464953], [1.463728, 6.180052, 14.459343], [-1.411027, 3.324583, 13.315011], [3.568724, 5.660285, 13.314636], [0.731895, 7.32606, 12.326575], [-2.857762, 4.952862, 12.329648], [2.861841, 6.709111, 11.280813], [-0.719259, 4.324295, 11.220606], [0.647207, 6.072629, 10.208754], [-2.856789, 3.684591, 10.197409], [2.865331, 5.406654, 9.038678], [-0.732241, 3.135495, 9.06613], [-3.44796, 4.751624, 8.015521], [1.323423, 7.187434, 8.006022], [-1.418623, 4.0743, 6.873288], [-0.632502, 1.778342, 6.80324], [1.415998, 6.954608, 5.726258], [0.741861, 4.613903, 5.735878]]}}, {"cell": "clean (10-13) twin boundary", "dft_version": "0.2.0", "k_mesh": [5, 4, 2], "energy_eV": -492624.10364061885, "stress_GPa": [[1.2645, -0.041, 0.0491], [-0.041, -0.2056, 0.6245], [0.0491, 0.6245, -1.3736]], "total_site_moment_bohr_magnetons": 182.85, "start_made_by": "relaxation in the learned potential PET-OMat", "start_angstrom": {"symbols": ["Co", "Co", "Co", "Co", "Co", "Co", "Co", "Co", "Co", "Co", "Co", "Co", "Co", "Co", "Co", "Co", "Co", "Co", "Co", "Co", "Co", "Co", "Co", "Co", "Co", "Co", "Co", "Co", "Co", "Co", "Co", "Co", "Co", "Co", "Co", "Co", "Co", "Co", "Co", "Co", "Co", "Co", "Co", "Co", "Co", "Co", "Co", "Co", "Co", "Co", "Co", "Co", "Co", "Co", "Co", "Co", "Co", "Co", "Co", "Co", "Co", "Co", "Co", "Co", "Co", "Co", "Co", "Co", "Co", "Co", "Co", "Co", "Co", "Co", "Co", "Co", "Co", "Co", "Co", "Co", "Co", "Co", "Co", "Co", "Co", "Co", "Co", "Co", "Co", "Co", "Co", "Co", "Co", "Co", "Co", "Co"], "cell": [[7.4136, -0.0, -0.0], [-1.2356, 7.573413, -0.0], [-1.215007, 3.408036, 18.323157]], "positions": [[-0.071308, 6.622977, 14.481164], [2.400143, 10.134631, 14.23582], [1.165683, 8.470798, 15.61734], [-0.070311, 4.372035, 15.399248], [2.402095, 10.296046, 16.721732], [1.16606, 6.199172, 16.549107], [-0.068477, 4.54036, 17.865821], [-0.068237, 8.03134, 17.679883], [2.383431, 2.960263, 0.669732], [2.383671, 6.451243, 0.483794], [1.149134, 4.792431, 1.800508], [-0.086902, 0.695556, 1.627882], [2.385504, 6.619567, 2.950367], [1.149511, 2.520805, 2.732275], [-0.084949, 0.856972, 4.113794], [2.386501, 4.368625, 3.86845], [3.635179, 8.303129, 13.210129], [1.162331, 4.779273, 13.293184], [-0.075213, 2.949952, 12.064503], [-0.074289, 6.498415, 12.054003], [1.15883, 4.775444, 10.830948], [1.159183, 8.288173, 10.879035], [2.392717, 6.615387, 9.615849], [1.15929, 2.550564, 9.904503], [1.155904, 8.441039, 8.445111], [-0.077523, 4.376215, 8.733765], [1.156011, 2.70343, 7.470579], [1.156364, 6.216159, 7.518666], [2.389483, 4.493188, 6.295611], [2.390407, 8.041651, 6.285111], [1.152863, 6.21233, 5.05643], [1.151215, 2.688474, 5.139485], [2.399892, 6.622977, 14.481164], [4.871343, 10.134631, 14.23582], [3.636883, 8.470798, 15.61734], [2.400889, 4.372035, 15.399248], [4.873295, 10.296046, 16.721732], [3.63726, 6.199172, 16.549107], [2.402723, 4.54036, 17.865821], [2.402963, 8.03134, 17.679883], [4.854631, 2.960263, 0.669732], [4.854871, 6.451243, 0.483794], [3.620334, 4.792431, 1.800508], [2.384298, 0.695556, 1.627882], [4.856704, 6.619567, 2.950367], [3.620711, 2.520805, 2.732275], [2.386251, 0.856972, 4.113794], [4.857701, 4.368625, 3.86845], [-1.307221, 8.303129, 13.210129], [3.633531, 4.779273, 13.293184], [2.395987, 2.949952, 12.064503], [2.396911, 6.498415, 12.054003], [3.63003, 4.775444, 10.830948], [3.630383, 8.288173, 10.879035], [4.863917, 6.615387, 9.615849], [3.63049, 2.550564, 9.904503], [3.627104, 8.441039, 8.445111], [2.393677, 4.376215, 8.733765], [3.627211, 2.70343, 7.470579], [3.627564, 6.216159, 7.518666], [4.860683, 4.493188, 6.295611], [4.861607, 8.041651, 6.285111], [3.624063, 6.21233, 5.05643], [3.622415, 2.688474, 5.139485], [4.871092, 6.622977, 14.481164], [-0.071057, 10.134631, 14.23582], [-1.305517, 8.470798, 15.61734], [4.872089, 4.372035, 15.399248], [-0.069105, 10.296046, 16.721732], [-1.30514, 6.199172, 16.549107], [4.873923, 4.54036, 17.865821], [4.874163, 8.03134, 17.679883], [-0.087769, 2.960263, 0.669732], [-0.087529, 6.451243, 0.483794], [6.091534, 4.792431, 1.800508], [4.855498, 0.695556, 1.627882], [-0.085696, 6.619567, 2.950367], [6.091911, 2.520805, 2.732275], [4.857451, 0.856972, 4.113794], [-0.084699, 4.368625, 3.86845], [1.163979, 8.303129, 13.210129], [6.104731, 4.779273, 13.293184], [4.867187, 2.949952, 12.064503], [4.868111, 6.498415, 12.054003], [6.10123, 4.775444, 10.830948], [-1.312017, 8.288173, 10.879035], [-0.078483, 6.615387, 9.615849], [6.10169, 2.550564, 9.904503], [-1.315296, 8.441039, 8.445111], [4.864877, 4.376215, 8.733765], [6.098411, 2.70343, 7.470579], [6.098764, 6.216159, 7.518666], [-0.081717, 4.493188, 6.295611], [-0.080793, 8.041651, 6.285111], [6.095263, 6.21233, 5.05643], [6.093615, 2.688474, 5.139485]]}, "relaxed_by_dft_angstrom": {"symbols": ["Co", "Co", "Co", "Co", "Co", "Co", "Co", "Co", "Co", "Co", "Co", "Co", "Co", "Co", "Co", "Co", "Co", "Co", "Co", "Co", "Co", "Co", "Co", "Co", "Co", "Co", "Co", "Co", "Co", "Co", "Co", "Co", "Co", "Co", "Co", "Co", "Co", "Co", "Co", "Co", "Co", "Co", "Co", "Co", "Co", "Co", "Co", "Co", "Co", "Co", "Co", "Co", "Co", "Co", "Co", "Co", "Co", "Co", "Co", "Co", "Co", "Co", "Co", "Co", "Co", "Co", "Co", "Co", "Co", "Co", "Co", "Co", "Co", "Co", "Co", "Co", "Co", "Co", "Co", "Co", "Co", "Co", "Co", "Co", "Co", "Co", "Co", "Co", "Co", "Co", "Co", "Co", "Co", "Co", "Co", "Co"], "cell": [[7.4136, 0.0, 0.0], [-1.2356, 7.573413, 0.0], [-1.215007, 3.408036, 18.323157]], "positions": [[-0.06932, 6.64885, 14.47396], [2.400984, 10.188951, 14.239893], [1.166637, 8.493924, 15.610114], [-0.069882, 4.396785, 15.414468], [2.402877, 10.306472, 16.720107], [1.166482, 6.215333, 16.553379], [-0.067511, 4.54457, 17.866509], [-0.068581, 8.035026, 17.674411], [2.383775, 2.956576, 0.675203], [2.382705, 6.447033, 0.483105], [1.148712, 4.776269, 1.796236], [-0.087683, 0.68513, 1.629508], [2.385076, 6.594818, 2.935146], [1.148557, 2.497679, 2.739501], [-0.08579, 0.802652, 4.109722], [2.384514, 4.342753, 3.875654], [3.637808, 8.35349, 13.205769], [1.164238, 4.825351, 13.292336], [-0.073833, 2.960245, 12.063854], [-0.073758, 6.544958, 12.053278], [1.159217, 4.806254, 10.841246], [1.15712, 8.32475, 10.874947], [2.392562, 6.612077, 9.636264], [1.158405, 2.586865, 9.895426], [1.156789, 8.404738, 8.454189], [-0.077368, 4.379525, 8.713351], [1.158074, 2.666853, 7.474667], [1.155977, 6.185349, 7.508368], [2.388952, 4.446644, 6.296336], [2.389027, 8.031358, 6.285761], [1.150956, 6.166251, 5.057279], [1.148586, 2.638112, 5.143846], [2.40188, 6.64885, 14.47396], [4.872184, 10.188951, 14.239893], [3.637837, 8.493924, 15.610114], [2.401318, 4.396785, 15.414468], [4.874077, 10.306472, 16.720107], [3.637682, 6.215333, 16.553379], [2.403689, 4.54457, 17.866509], [2.402619, 8.035026, 17.674411], [4.854975, 2.956576, 0.675203], [4.853905, 6.447033, 0.483105], [3.619912, 4.776269, 1.796236], [2.383517, 0.68513, 1.629508], [4.856276, 6.594818, 2.935146], [3.619757, 2.497679, 2.739501], [2.38541, 0.802652, 4.109722], [4.855714, 4.342753, 3.875654], [-1.304592, 8.35349, 13.205769], [3.635438, 4.825351, 13.292336], [2.397367, 2.960245, 12.063854], [2.397442, 6.544958, 12.053278], [3.630417, 4.806254, 10.841246], [3.62832, 8.32475, 10.874947], [4.863762, 6.612077, 9.636264], [3.629605, 2.586865, 9.895426], [3.627989, 8.404738, 8.454189], [2.393832, 4.379525, 8.713351], [3.629274, 2.666853, 7.474667], [3.627177, 6.185349, 7.508368], [4.860152, 4.446644, 6.296336], [4.860227, 8.031358, 6.285761], [3.622156, 6.166251, 5.057279], [3.619786, 2.638112, 5.143846], [4.87308, 6.64885, 14.47396], [-0.070216, 10.188951, 14.239893], [-1.304563, 8.493924, 15.610114], [4.872518, 4.396785, 15.414468], [-0.068323, 10.306472, 16.720107], [-1.304718, 6.215333, 16.553379], [4.874889, 4.54457, 17.866509], [4.873819, 8.035026, 17.674411], [-0.087425, 2.956576, 0.675203], [-0.088495, 6.447033, 0.483105], [6.091112, 4.776269, 1.796236], [4.854717, 0.68513, 1.629508], [-0.086124, 6.594818, 2.935146], [6.090957, 2.497679, 2.739501], [4.85661, 0.802652, 4.109722], [-0.086686, 4.342753, 3.875654], [1.166608, 8.35349, 13.205769], [6.106638, 4.825351, 13.292336], [4.868567, 2.960245, 12.063854], [4.868642, 6.544958, 12.053278], [6.101617, 4.806254, 10.841246], [-1.31408, 8.32475, 10.874947], [-0.078638, 6.612077, 9.636264], [6.100805, 2.586865, 9.895426], [-1.314411, 8.404738, 8.454189], [4.865032, 4.379525, 8.713351], [6.100474, 2.666853, 7.474667], [6.098377, 6.185349, 7.508368], [-0.082248, 4.446644, 6.296336], [-0.082173, 8.031358, 6.285761], [6.093356, 6.166251, 5.057279], [6.090986, 2.638112, 5.143846]]}}, {"cell": "(10-13) twin boundary with one Cd", "site": "in place of one Co, 0.0 Å from site 4, with like sites only 2.47 Å apart, 12 neighbours at 2.56–2.64 Å and the next at 3.47", "energy_from_the_grain_eV": -0.607, "dft_version": "0.2.0", "k_mesh": [5, 4, 2], "energy_eV": -495759.5643335804, "stress_GPa": [[-0.9942, -0.0416, 0.0369], [-0.0416, -1.4731, 0.7197], [0.0369, 0.7197, -3.5504]], "total_site_moment_bohr_magnetons": 180.36, "start_made_by": "relaxation in the learned potential PET-OMat", "start_angstrom": {"symbols": ["Co", "Co", "Co", "Co", "Co", "Co", "Co", "Co", "Co", "Co", "Co", "Co", "Co", "Co", "Co", "Co", "Co", "Co", "Co", "Co", "Co", "Co", "Co", "Co", "Co", "Co", "Co", "Co", "Co", "Cd", "Co", "Co", "Co", "Co", "Co", "Co", "Co", "Co", "Co", "Co", "Co", "Co", "Co", "Co", "Co", "Co", "Co", "Co", "Co", "Co", "Co", "Co", "Co", "Co", "Co", "Co", "Co", "Co", "Co", "Co", "Co", "Co", "Co", "Co", "Co", "Co", "Co", "Co", "Co", "Co", "Co", "Co", "Co", "Co", "Co", "Co", "Co", "Co", "Co", "Co", "Co", "Co", "Co", "Co", "Co", "Co", "Co", "Co", "Co", "Co", "Co", "Co", "Co", "Co", "Co", "Co"], "cell": [[7.4136, 0.0, 0.0], [-1.2356, 7.573413, 0.0], [-1.215007, 3.408036, 18.323157]], "positions": [[-0.066049, 6.655758, 14.485159], [2.404107, 10.195998, 14.252518], [1.16904, 8.500671, 15.620066], [-0.067178, 4.402726, 15.420225], [2.404291, 10.312995, 16.721621], [1.168582, 6.220681, 16.553911], [-0.067476, 4.549509, 17.85841], [-0.067621, 8.039889, 17.670261], [2.381724, 2.962587, 0.663372], [2.382926, 6.450517, 0.473878], [1.146894, 4.782316, 1.781168], [-0.085286, 0.689896, 1.615692], [2.385053, 6.597297, 2.921421], [1.141781, 2.505996, 2.723515], [-0.08427, 0.792594, 4.094273], [2.372047, 4.351045, 3.852278], [3.64315, 8.358147, 13.234429], [1.166223, 4.831832, 13.307917], [-0.072161, 2.965456, 12.085995], [-0.073202, 6.548981, 12.075171], [1.158974, 4.814309, 10.864634], [1.151316, 8.331386, 10.915571], [2.392313, 6.619823, 9.659626], [1.150522, 2.595263, 9.919658], [1.129273, 8.439115, 8.566112], [-0.078779, 4.368786, 8.729138], [1.166251, 2.660233, 7.48074], [1.11404, 6.138755, 7.565074], [2.382553, 4.468622, 6.301022], [2.388778, 8.082553, 6.29127], [1.10825, 6.118077, 5.009328], [1.154822, 2.62788, 5.145465], [2.40562, 6.653386, 14.486843], [4.87561, 10.194737, 14.251069], [3.639471, 8.500428, 15.620098], [2.403522, 4.40196, 15.419542], [4.876172, 10.311783, 16.718418], [3.640947, 6.220187, 16.553754], [2.404837, 4.552682, 17.856297], [2.404359, 8.038575, 17.671922], [4.858352, 2.962543, 0.662125], [4.857298, 6.449211, 0.470808], [3.619663, 4.786073, 1.781323], [2.382347, 0.686387, 1.603459], [4.862553, 6.596514, 2.908348], [3.621311, 2.50833, 2.707347], [2.358808, 0.828033, 4.009236], [4.869232, 4.35171, 3.853477], [-1.298977, 8.360448, 13.216326], [3.637886, 4.832071, 13.307731], [2.39681, 2.969094, 12.085292], [2.397661, 6.549992, 12.073388], [3.630715, 4.8201, 10.864627], [3.625726, 8.332259, 10.917841], [4.868153, 6.616056, 9.669817], [3.629703, 2.599584, 9.935326], [3.655757, 8.439483, 8.564633], [2.382947, 4.388662, 8.745733], [3.626881, 2.759901, 7.547655], [3.666664, 6.135569, 7.56567], [4.871264, 4.433437, 6.300186], [4.94981, 8.014089, 6.289895], [3.661116, 6.114558, 5.008375], [3.614644, 2.739765, 5.073999], [4.877939, 6.655609, 14.485758], [-0.06735, 10.194928, 14.251289], [-1.302042, 8.500792, 15.61384], [4.87497, 4.402641, 15.420056], [-0.066655, 10.312511, 16.720317], [-1.301619, 6.221217, 16.552893], [4.878919, 4.549471, 17.858652], [4.876844, 8.038617, 17.668537], [-0.085941, 2.96017, 0.661607], [-0.088878, 6.449967, 0.470992], [6.093505, 4.775354, 1.778815], [4.856622, 0.686938, 1.60167], [-0.092365, 6.588, 2.911536], [6.098405, 2.498022, 2.720109], [4.881191, 0.827612, 4.009634], [-0.089514, 4.330223, 3.868138], [1.173124, 8.358901, 13.233394], [6.10947, 4.831399, 13.309117], [4.870544, 2.968536, 12.08628], [4.871645, 6.549531, 12.075493], [6.103503, 4.807781, 10.866933], [-1.31482, 8.328346, 10.891906], [-0.084356, 6.606321, 9.668116], [6.107416, 2.58716, 9.922462], [-1.311482, 8.394886, 8.473637], [4.879377, 4.387994, 8.742939], [6.098594, 2.653441, 7.483811], [6.100542, 6.16269, 7.531168], [-0.086045, 4.428013, 6.299055], [-0.17293, 8.021857, 6.287288], [6.094583, 6.144447, 5.043333], [6.083798, 2.62031, 5.142031]]}, "relaxed_by_dft_angstrom": {"symbols": ["Co", "Co", "Co", "Co", "Co", "Co", "Co", "Co", "Co", "Co", "Co", "Co", "Co", "Co", "Co", "Co", "Co", "Co", "Co", "Co", "Co", "Co", "Co", "Co", "Co", "Co", "Co", "Co", "Co", "Cd", "Co", "Co", "Co", "Co", "Co", "Co", "Co", "Co", "Co", "Co", "Co", "Co", "Co", "Co", "Co", "Co", "Co", "Co", "Co", "Co", "Co", "Co", "Co", "Co", "Co", "Co", "Co", "Co", "Co", "Co", "Co", "Co", "Co", "Co", "Co", "Co", "Co", "Co", "Co", "Co", "Co", "Co", "Co", "Co", "Co", "Co", "Co", "Co", "Co", "Co", "Co", "Co", "Co", "Co", "Co", "Co", "Co", "Co", "Co", "Co", "Co", "Co", "Co", "Co", "Co", "Co"], "cell": [[7.4136, 0.0, 0.0], [-1.2356, 7.573413, 0.0], [-1.215007, 3.408036, 18.323157]], "positions": [[-0.065564, 6.651107, 14.482688], [2.404496, 10.189312, 14.259693], [1.16934, 8.502559, 15.611634], [-0.067234, 4.398945, 15.42396], [2.404948, 10.313675, 16.715839], [1.168877, 6.214191, 16.560068], [-0.06571, 4.55229, 17.852068], [-0.067842, 8.034781, 17.675134], [2.381484, 2.969265, 0.655312], [2.383212, 6.445712, 0.474873], [1.149366, 4.787345, 1.773805], [-0.085479, 0.685614, 1.62349], [2.386863, 6.605785, 2.909925], [1.147731, 2.50088, 2.73065], [-0.083164, 0.815693, 4.06725], [2.375335, 4.345345, 3.859516], [3.642528, 8.346689, 13.24031], [1.165712, 4.818378, 13.298218], [-0.07196, 2.950985, 12.079896], [-0.073991, 6.538801, 12.076891], [1.159243, 4.804128, 10.869712], [1.150916, 8.317484, 10.911864], [2.392345, 6.62844, 9.665383], [1.154725, 2.585887, 9.909194], [1.129547, 8.449151, 8.556906], [-0.082645, 4.363846, 8.733068], [1.160401, 2.6813, 7.479717], [1.095636, 6.151647, 7.555689], [2.374659, 4.505529, 6.300526], [2.387217, 8.052648, 6.292878], [1.094692, 6.132148, 5.016786], [1.151336, 2.649732, 5.141999], [2.405706, 6.646296, 14.483978], [4.876625, 10.188562, 14.255187], [3.639496, 8.50286, 15.611405], [2.403672, 4.396335, 15.425805], [4.877238, 10.314218, 16.712434], [3.640137, 6.213713, 16.56056], [2.405472, 4.55658, 17.850638], [2.405102, 8.028493, 17.681917], [4.859887, 2.967313, 0.654931], [4.857857, 6.44594, 0.475205], [3.620525, 4.790095, 1.777989], [2.383618, 0.676715, 1.619251], [4.863541, 6.596519, 2.904746], [3.62112, 2.507161, 2.707713], [2.363153, 0.838107, 4.023832], [4.872768, 4.337527, 3.856022], [-1.298387, 8.348779, 13.226004], [3.639272, 4.817163, 13.296098], [2.395716, 2.957494, 12.084773], [2.396616, 6.535269, 12.078333], [3.628906, 4.812021, 10.868294], [3.622991, 8.317967, 10.914741], [4.865475, 6.613099, 9.668856], [3.626139, 2.601215, 9.940137], [3.652244, 8.446888, 8.556153], [2.383878, 4.387376, 8.738793], [3.623383, 2.764677, 7.537576], [3.682246, 6.148113, 7.552612], [4.887055, 4.456633, 6.298782], [4.947477, 8.023263, 6.291917], [3.676182, 6.128051, 5.020216], [3.615979, 2.752304, 5.082608], [4.877371, 6.649356, 14.483666], [-0.067596, 10.18785, 14.256364], [-1.302091, 8.501239, 15.60725], [4.874702, 4.39805, 15.425667], [-0.066011, 10.313927, 16.713593], [-1.301737, 6.213507, 16.562936], [4.877972, 4.552231, 17.852047], [4.877632, 8.035356, 17.672502], [-0.085326, 2.963753, 0.655816], [-0.087334, 6.448213, 0.474357], [6.094333, 4.78489, 1.766008], [4.85632, 0.675279, 1.617667], [-0.09316, 6.58936, 2.905607], [6.095583, 2.493557, 2.728896], [4.877323, 0.835468, 4.023254], [-0.090348, 4.323583, 3.862725], [1.175318, 8.349012, 13.23771], [6.110747, 4.819586, 13.300119], [4.872321, 2.955305, 12.087509], [4.871926, 6.539581, 12.078188], [6.10137, 4.802182, 10.875827], [-1.317431, 8.319275, 10.892322], [-0.086389, 6.605375, 9.668351], [6.100115, 2.579332, 9.912683], [-1.311594, 8.419559, 8.497544], [4.877715, 4.376166, 8.740539], [6.10435, 2.664291, 7.481456], [6.098597, 6.182408, 7.524929], [-0.0943, 4.448137, 6.295841], [-0.173889, 8.037296, 6.292678], [6.095026, 6.169313, 5.052577], [6.095121, 2.632512, 5.141203]]}}, {"cell": "(10-13) twin boundary with one Cd", "site": "in place of one Co, 0.1 Å from site 7, with like sites only 2.45 Å apart, 12 neighbours at 2.52–2.64 Å and the next at 3.41", "energy_from_the_grain_eV": -0.239, "dft_version": "0.2.0", "k_mesh": [5, 4, 2], "energy_eV": -495759.1988258015, "stress_GPa": [[-0.7895, -0.033, 0.0177], [-0.033, -2.0265, 0.6513], [0.0177, 0.6513, -3.4878]], "total_site_moment_bohr_magnetons": 180.45, "start_made_by": "relaxation in the learned potential PET-OMat", "start_angstrom": {"symbols": ["Co", "Co", "Co", "Co", "Co", "Co", "Co", "Co", "Co", "Co", "Co", "Co", "Co", "Co", "Co", "Co", "Co", "Cd", "Co", "Co", "Co", "Co", "Co", "Co", "Co", "Co", "Co", "Co", "Co", "Co", "Co", "Co", "Co", "Co", "Co", "Co", "Co", "Co", "Co", "Co", "Co", "Co", "Co", "Co", "Co", "Co", "Co", "Co", "Co", "Co", "Co", "Co", "Co", "Co", "Co", "Co", "Co", "Co", "Co", "Co", "Co", "Co", "Co", "Co", "Co", "Co", "Co", "Co", "Co", "Co", "Co", "Co", "Co", "Co", "Co", "Co", "Co", "Co", "Co", "Co", "Co", "Co", "Co", "Co", "Co", "Co", "Co", "Co", "Co", "Co", "Co", "Co", "Co", "Co", "Co", "Co"], "cell": [[7.4136, 0.0, 0.0], [-1.2356, 7.573413, 0.0], [-1.215007, 3.408036, 18.323157]], "positions": [[-0.10472, 6.704574, 14.526339], [2.397269, 10.204636, 14.245326], [1.181802, 8.491135, 15.644557], [-0.099335, 4.38407, 15.518931], [2.411782, 10.302522, 16.751029], [1.170744, 6.216561, 16.569588], [-0.066258, 4.549952, 17.904151], [-0.065483, 8.031803, 17.697973], [2.385856, 2.95991, 0.691222], [2.386654, 6.447008, 0.507181], [1.149128, 4.778482, 1.809479], [-0.088334, 0.686852, 1.647933], [2.385764, 6.59592, 2.945289], [1.150087, 2.498653, 2.745651], [-0.086473, 0.804127, 4.114272], [2.383688, 4.344082, 3.878], [3.65054, 8.382865, 13.216033], [1.167746, 4.798738, 13.273719], [-0.11009, 2.862728, 11.986438], [-0.124949, 6.635615, 12.002146], [1.158865, 4.819427, 10.717166], [1.155035, 8.320305, 10.845557], [2.397604, 6.624123, 9.608956], [1.158126, 2.590107, 9.856986], [1.158291, 8.409979, 8.435795], [-0.086392, 4.384638, 8.68576], [1.158986, 2.670018, 7.455281], [1.156417, 6.188504, 7.493868], [2.388552, 4.450345, 6.285381], [2.389102, 8.032541, 6.279965], [1.150668, 6.1688, 5.054935], [1.145315, 2.63965, 5.137686], [2.44983, 6.705037, 14.522211], [4.881998, 10.216939, 14.250844], [3.644496, 8.514959, 15.626884], [2.439134, 4.383669, 15.51895], [4.871002, 10.310831, 16.757069], [3.64762, 6.228934, 16.586445], [2.408757, 4.550523, 17.902474], [2.407349, 8.034138, 17.700349], [4.85763, 2.960657, 0.697866], [4.854422, 6.449722, 0.508866], [3.620668, 4.777348, 1.81094], [2.38543, 0.683733, 1.64956], [4.856116, 6.595451, 2.946352], [3.619985, 2.498627, 2.748479], [2.384984, 0.804698, 4.114268], [4.854373, 4.343477, 3.882491], [-1.309502, 8.364273, 13.212151], [3.719647, 4.84264, 13.306266], [2.427831, 2.844147, 11.994769], [2.456156, 6.635039, 12.003333], [3.621977, 4.811326, 10.849945], [3.630327, 8.349859, 10.86031], [4.858543, 6.611582, 9.627321], [3.633998, 2.598011, 9.870156], [3.630665, 8.408605, 8.442108], [2.403833, 4.386312, 8.686438], [3.63407, 2.668706, 7.463276], [3.629344, 6.190651, 7.496081], [4.859138, 4.449009, 6.294984], [4.858777, 8.03413, 6.278905], [3.622082, 6.167356, 5.056499], [3.615973, 2.639318, 5.142934], [4.874713, 6.667159, 14.496072], [-0.063343, 10.082199, 14.351368], [-1.316928, 8.491632, 15.643072], [4.874572, 4.403548, 15.451728], [-0.066699, 10.302738, 16.765412], [-1.307892, 6.21993, 16.588664], [4.875541, 4.547193, 17.893108], [4.87365, 8.041708, 17.703819], [-0.088431, 2.961902, 0.69694], [-0.088739, 6.446953, 0.509133], [6.090333, 4.778713, 1.813176], [4.8573, 0.686757, 1.648697], [-0.086349, 6.596427, 2.945627], [6.091731, 2.499335, 2.75043], [4.855713, 0.804385, 4.114668], [-0.087197, 4.344403, 3.878045], [1.17604, 8.33068, 13.219785], [6.028872, 4.849432, 13.304513], [4.869461, 2.970457, 12.059698], [4.866581, 6.582989, 12.045336], [6.106923, 4.81866, 10.846575], [-1.319464, 8.32661, 10.844459], [-0.081591, 6.619255, 9.602338], [6.094388, 2.608558, 9.865707], [-1.318317, 8.410924, 8.437644], [4.864595, 4.389314, 8.710339], [6.098229, 2.669194, 7.461565], [6.094628, 6.190387, 7.496588], [-0.083402, 4.450946, 6.285191], [-0.083332, 8.032589, 6.279469], [6.092001, 6.167608, 5.056725], [6.088525, 2.640014, 5.142261]]}, "relaxed_by_dft_angstrom": {"symbols": ["Co", "Co", "Co", "Co", "Co", "Co", "Co", "Co", "Co", "Co", "Co", "Co", "Co", "Co", "Co", "Co", "Co", "Cd", "Co", "Co", "Co", "Co", "Co", "Co", "Co", "Co", "Co", "Co", "Co", "Co", "Co", "Co", "Co", "Co", "Co", "Co", "Co", "Co", "Co", "Co", "Co", "Co", "Co", "Co", "Co", "Co", "Co", "Co", "Co", "Co", "Co", "Co", "Co", "Co", "Co", "Co", "Co", "Co", "Co", "Co", "Co", "Co", "Co", "Co", "Co", "Co", "Co", "Co", "Co", "Co", "Co", "Co", "Co", "Co", "Co", "Co", "Co", "Co", "Co", "Co", "Co", "Co", "Co", "Co", "Co", "Co", "Co", "Co", "Co", "Co", "Co", "Co", "Co", "Co", "Co", "Co"], "cell": [[7.4136, 0.0, 0.0], [-1.2356, 7.573413, 0.0], [-1.215007, 3.408036, 18.323157]], "positions": [[-0.120296, 6.701803, 14.522709], [2.400307, 10.200479, 14.253178], [1.181472, 8.502101, 15.638651], [-0.09119, 4.385112, 15.506945], [2.407922, 10.314253, 16.736192], [1.169695, 6.215994, 16.580625], [-0.065461, 4.562274, 17.893639], [-0.067142, 8.028802, 17.700795], [2.385944, 2.968883, 0.689909], [2.388499, 6.444475, 0.51339], [1.149249, 4.788487, 1.800355], [-0.087966, 0.68665, 1.655141], [2.384685, 6.600118, 2.942944], [1.150184, 2.498168, 2.753854], [-0.086191, 0.808315, 4.111537], [2.382145, 4.345069, 3.882514], [3.645806, 8.387925, 13.209623], [1.168732, 4.773335, 13.272442], [-0.111206, 2.859877, 11.996526], [-0.121126, 6.601457, 12.012989], [1.158676, 4.799108, 10.711176], [1.155306, 8.30132, 10.841484], [2.40013, 6.622633, 9.59975], [1.162178, 2.5847, 9.868378], [1.160391, 8.413839, 8.435085], [-0.085577, 4.392612, 8.691713], [1.161627, 2.677165, 7.465895], [1.157731, 6.196051, 7.497483], [2.391435, 4.456127, 6.28573], [2.387096, 8.039643, 6.283084], [1.149792, 6.175764, 5.060146], [1.144401, 2.647589, 5.139858], [2.462815, 6.698057, 14.522377], [4.878315, 10.213829, 14.253176], [3.644173, 8.527374, 15.622337], [2.43186, 4.384145, 15.507162], [4.87172, 10.323345, 16.740599], [3.647514, 6.230797, 16.59268], [2.406965, 4.559461, 17.893245], [2.407843, 8.031697, 17.709659], [4.857481, 2.963127, 0.695844], [4.853957, 6.45348, 0.512146], [3.621469, 4.782569, 1.80731], [2.385071, 0.682866, 1.655212], [4.856599, 6.600754, 2.938049], [3.619687, 2.500221, 2.752972], [2.384483, 0.80957, 4.112841], [4.854218, 4.345952, 3.886122], [-1.315937, 8.349445, 13.202671], [3.722104, 4.83692, 13.300966], [2.432003, 2.827974, 12.02152], [2.451579, 6.606754, 12.014932], [3.623926, 4.795862, 10.853646], [3.638626, 8.350113, 10.858493], [4.857799, 6.594189, 9.63167], [3.626352, 2.591148, 9.869337], [3.632906, 8.408233, 8.446659], [2.404915, 4.395372, 8.693102], [3.639317, 2.669392, 7.46357], [3.630894, 6.202996, 7.489712], [4.859639, 4.454421, 6.294435], [4.85974, 8.041712, 6.279048], [3.621588, 6.17525, 5.059715], [3.616528, 2.647355, 5.140113], [4.873919, 6.688981, 14.499785], [-0.062546, 10.067653, 14.339093], [-1.316929, 8.510151, 15.634396], [4.874027, 4.409277, 15.459717], [-0.065134, 10.308192, 16.77045], [-1.309377, 6.219761, 16.595341], [4.875187, 4.553544, 17.889904], [4.873202, 8.039399, 17.713334], [-0.089015, 2.968129, 0.692667], [-0.091575, 6.447037, 0.51526], [6.090091, 4.783231, 1.807838], [4.855369, 0.685302, 1.656844], [-0.08544, 6.601343, 2.942176], [6.091426, 2.500267, 2.754316], [4.855486, 0.808613, 4.111494], [-0.086201, 4.345666, 3.882145], [1.179095, 8.291271, 13.233377], [6.026125, 4.844253, 13.299161], [4.870644, 2.964466, 12.044543], [4.8632, 6.5711, 12.046948], [6.101632, 4.806863, 10.849545], [-1.325127, 8.311489, 10.830507], [-0.082935, 6.61776, 9.592041], [6.098226, 2.603187, 9.861554], [-1.315442, 8.409522, 8.433172], [4.864984, 4.389886, 8.702113], [6.100825, 2.670163, 7.458558], [6.094801, 6.198754, 7.491658], [-0.084815, 4.456983, 6.28615], [-0.081507, 8.040222, 6.28318], [6.091522, 6.175467, 5.059974], [6.087637, 2.648535, 5.137964]]}}, {"cell": "(10-13) twin boundary with one Cd", "site": "in place of one Co, 0.1 Å from site 1, with like sites only 2.33 Å apart, 11 neighbours at 2.47–2.61 Å and the next at 3.31", "energy_from_the_grain_eV": -0.118, "dft_version": "0.2.0", "k_mesh": [5, 4, 2], "energy_eV": -495759.0937620369, "stress_GPa": [[-0.4054, -0.0535, 0.0185], [-0.0535, -2.4325, 0.2661], [0.0185, 0.2661, -3.0747]], "total_site_moment_bohr_magnetons": 180.24, "start_made_by": "relaxation in the learned potential PET-OMat", "start_angstrom": {"symbols": ["Co", "Co", "Co", "Co", "Co", "Co", "Co", "Co", "Co", "Co", "Co", "Co", "Co", "Co", "Co", "Co", "Co", "Co", "Co", "Co", "Co", "Co", "Co", "Co", "Co", "Co", "Co", "Co", "Co", "Co", "Co", "Co", "Co", "Co", "Co", "Co", "Co", "Co", "Co", "Co", "Co", "Co", "Co", "Co", "Co", "Co", "Co", "Co", "Co", "Co", "Co", "Co", "Co", "Co", "Co", "Co", "Co", "Co", "Co", "Co", "Co", "Co", "Co", "Cd", "Co", "Co", "Co", "Co", "Co", "Co", "Co", "Co", "Co", "Co", "Co", "Co", "Co", "Co", "Co", "Co", "Co", "Co", "Co", "Co", "Co", "Co", "Co", "Co", "Co", "Co", "Co", "Co", "Co", "Co", "Co", "Co"], "cell": [[7.4136, 0.0, 0.0], [-1.2356, 7.573413, 0.0], [-1.215007, 3.408036, 18.323157]], "positions": [[-0.066443, 6.660805, 14.479617], [2.403731, 10.19859, 14.247877], [1.168778, 8.501236, 15.611966], [-0.067921, 4.403705, 15.416269], [2.405007, 10.310016, 16.716599], [1.168696, 6.217901, 16.547118], [-0.067731, 4.544782, 17.85519], [-0.068053, 8.035311, 17.662026], [2.380441, 2.952444, 0.656647], [2.384, 6.44204, 0.467115], [1.146473, 4.770443, 1.77305], [-0.086566, 0.688343, 1.613215], [2.383697, 6.579972, 2.910186], [1.153884, 2.49492, 2.732], [-0.084344, 0.78489, 4.086847], [2.357195, 4.38308, 3.833329], [3.642517, 8.364829, 13.218905], [1.16489, 4.839167, 13.305654], [-0.073476, 2.971317, 12.073301], [-0.074254, 6.559431, 12.067343], [1.152906, 4.819047, 10.865088], [1.145861, 8.337084, 10.894581], [2.391694, 6.639192, 9.663346], [1.157242, 2.600449, 9.905077], [1.154322, 8.408747, 8.470414], [-0.081614, 4.376488, 8.722894], [1.176787, 2.679803, 7.471257], [1.135684, 6.183841, 7.540574], [2.348394, 4.510742, 6.361176], [2.392465, 7.87977, 6.355805], [1.143151, 6.152106, 5.05183], [1.056256, 2.6437, 5.131336], [2.405008, 6.659277, 14.480866], [4.876244, 10.198198, 14.246473], [3.639319, 8.500773, 15.612328], [2.402878, 4.402244, 15.416414], [4.875743, 10.308993, 16.714706], [3.640425, 6.21707, 16.54709], [2.405243, 4.545115, 17.85447], [2.40472, 8.033099, 17.664646], [4.860676, 2.951555, 0.656124], [4.857412, 6.442374, 0.468599], [3.621834, 4.76791, 1.777943], [2.382706, 0.675575, 1.60247], [4.865044, 6.580547, 2.91157], [3.621492, 2.490997, 2.659825], [2.336046, 0.722907, 4.04231], [4.886972, 4.385765, 3.834426], [-1.299729, 8.366597, 13.210561], [3.63761, 4.839359, 13.307739], [2.391914, 2.978764, 12.090244], [2.39597, 6.55885, 12.069545], [3.631695, 4.830792, 10.872557], [3.629824, 8.340102, 10.899837], [4.865896, 6.638921, 9.659671], [3.629147, 2.601305, 9.973059], [3.630332, 8.409414, 8.469198], [2.378665, 4.417814, 8.767274], [3.630083, 2.726125, 7.689598], [3.637359, 6.178755, 7.546882], [4.907298, 4.510429, 6.359156], [4.847723, 8.034893, 6.28133], [3.626816, 6.124768, 5.057294], [3.621402, 2.566286, 5.232288], [4.877409, 6.660147, 14.480572], [-0.069163, 10.198171, 14.246638], [-1.302361, 8.500948, 15.608406], [4.875389, 4.403342, 15.416477], [-0.067104, 10.309949, 16.716099], [-1.301977, 6.218944, 16.550622], [4.878771, 4.543708, 17.855883], [4.876572, 8.034738, 17.660433], [-0.086558, 2.953759, 0.667327], [-0.089818, 6.444519, 0.467057], [6.093918, 4.762258, 1.768893], [4.857542, 0.674144, 1.603127], [-0.091041, 6.581191, 2.906705], [6.084539, 2.490803, 2.734145], [4.904648, 0.710348, 4.050805], [-0.089249, 4.364108, 3.851325], [1.172125, 8.365969, 13.216743], [6.110059, 4.839045, 13.305842], [4.874894, 2.97911, 12.090852], [4.872938, 6.559343, 12.069101], [6.107065, 4.81885, 10.865567], [-1.31371, 8.341497, 10.882574], [-0.083198, 6.619009, 9.655633], [6.100248, 2.59852, 9.905149], [-1.314095, 8.428813, 8.459674], [4.884366, 4.416628, 8.764949], [6.081103, 2.673767, 7.468272], [6.107413, 6.214894, 7.521454], [-0.086586, 4.458813, 6.302584], [-0.070831, 8.049147, 6.282258], [6.099363, 6.179578, 5.059839], [6.184632, 2.637153, 5.131145]]}, "relaxed_by_dft_angstrom": {"symbols": ["Co", "Co", "Co", "Co", "Co", "Co", "Co", "Co", "Co", "Co", "Co", "Co", "Co", "Co", "Co", "Co", "Co", "Co", "Co", "Co", "Co", "Co", "Co", "Co", "Co", "Co", "Co", "Co", "Co", "Co", "Co", "Co", "Co", "Co", "Co", "Co", "Co", "Co", "Co", "Co", "Co", "Co", "Co", "Co", "Co", "Co", "Co", "Co", "Co", "Co", "Co", "Co", "Co", "Co", "Co", "Co", "Co", "Co", "Co", "Co", "Co", "Co", "Co", "Cd", "Co", "Co", "Co", "Co", "Co", "Co", "Co", "Co", "Co", "Co", "Co", "Co", "Co", "Co", "Co", "Co", "Co", "Co", "Co", "Co", "Co", "Co", "Co", "Co", "Co", "Co", "Co", "Co", "Co", "Co", "Co", "Co"], "cell": [[7.4136, 0.0, 0.0], [-1.2356, 7.573413, 0.0], [-1.215007, 3.408036, 18.323157]], "positions": [[-0.066667, 6.653974, 14.479787], [2.403865, 10.19312, 14.245476], [1.168044, 8.493388, 15.611873], [-0.067651, 4.400517, 15.41602], [2.40519, 10.298129, 16.727203], [1.16809, 6.213172, 16.546642], [-0.067135, 4.534979, 17.862526], [-0.067993, 8.034855, 17.659612], [2.379639, 2.941778, 0.666814], [2.380898, 6.441408, 0.462903], [1.148911, 4.7562, 1.785546], [-0.088744, 0.684297, 1.621785], [2.386159, 6.562782, 2.921868], [1.148486, 2.491998, 2.72916], [-0.084595, 0.774753, 4.086522], [2.360997, 4.377338, 3.838488], [3.642379, 8.358033, 13.220234], [1.165351, 4.831972, 13.302572], [-0.072865, 2.962978, 12.074079], [-0.074712, 6.55795, 12.067515], [1.154702, 4.812416, 10.870224], [1.142627, 8.336927, 10.89071], [2.39447, 6.639107, 9.655335], [1.156776, 2.606574, 9.90436], [1.159357, 8.425618, 8.466598], [-0.082947, 4.383082, 8.722523], [1.173399, 2.687043, 7.462567], [1.132635, 6.200929, 7.538988], [2.34821, 4.519725, 6.353227], [2.394074, 7.853416, 6.335068], [1.136956, 6.172189, 5.048286], [1.053696, 2.65529, 5.130484], [2.405128, 6.648183, 14.483408], [4.876781, 10.192401, 14.246683], [3.639904, 8.493542, 15.611739], [2.403063, 4.396781, 15.413963], [4.87641, 10.305255, 16.714179], [3.639268, 6.214236, 16.544827], [2.40577, 4.539561, 17.856715], [2.404363, 8.029683, 17.661563], [4.86116, 2.939498, 0.666285], [4.860082, 6.443571, 0.464544], [3.620371, 4.76688, 1.773544], [2.382711, 0.667137, 1.606383], [4.866999, 6.56435, 2.921916], [3.621699, 2.494372, 2.658237], [2.349736, 0.736601, 4.052527], [4.881, 4.382118, 3.839963], [-1.299435, 8.361125, 13.208941], [3.638548, 4.830049, 13.305602], [2.39356, 2.975309, 12.094964], [2.395296, 6.556603, 12.065233], [3.630648, 4.827295, 10.871532], [3.629525, 8.338753, 10.895888], [4.861147, 6.641544, 9.657099], [3.627818, 2.602118, 9.982442], [3.630376, 8.42994, 8.466111], [2.377351, 4.426411, 8.762471], [3.63329, 2.761971, 7.703427], [3.637399, 6.194686, 7.547359], [4.905482, 4.512617, 6.349927], [4.851377, 8.047667, 6.276679], [3.628349, 6.15504, 5.051424], [3.619636, 2.580846, 5.237046], [4.876952, 6.651717, 14.480682], [-0.069532, 10.191801, 14.24656], [-1.302914, 8.492412, 15.608794], [4.873792, 4.399703, 15.413574], [-0.067318, 10.304336, 16.71612], [-1.302384, 6.213519, 16.549152], [4.87726, 4.538758, 17.857334], [4.875749, 8.034681, 17.65738], [-0.085848, 2.949292, 0.657916], [-0.089944, 6.440099, 0.469352], [6.09292, 4.749223, 1.78127], [4.859115, 0.666854, 1.600484], [-0.095337, 6.577513, 2.901222], [6.088636, 2.490255, 2.730447], [4.890895, 0.731057, 4.054341], [-0.090061, 4.374053, 3.858657], [1.173419, 8.358975, 13.217352], [6.1119, 4.832295, 13.302148], [4.876691, 2.976433, 12.094987], [4.874468, 6.555731, 12.067123], [6.105984, 4.81253, 10.870218], [-1.315049, 8.341299, 10.877851], [-0.079851, 6.622577, 9.655914], [6.098346, 2.603227, 9.9039], [-1.311023, 8.428999, 8.458521], [4.886376, 4.426677, 8.760628], [6.093202, 2.679432, 7.457061], [6.107319, 6.224401, 7.522094], [-0.084327, 4.478007, 6.31105], [-0.074146, 8.06375, 6.277555], [6.098552, 6.198958, 5.066072], [6.184486, 2.650334, 5.126898]]}}, {"cell": "clean Σ7(0001) twist boundary", "dft_version": "0.2.0", "k_mesh": [5, 5, 2], "energy_eV": -431046.17620130535, "stress_GPa": [[-1.3442, -0.006, 0.0108], [-0.006, -1.329, -0.0313], [0.0108, -0.0313, -3.2466]], "total_site_moment_bohr_magnetons": 160.09, "start_made_by": "relaxation in the learned potential PET-OMat", "start_angstrom": {"symbols": ["Co", "Co", "Co", "Co", "Co", "Co", "Co", "Co", "Co", "Co", "Co", "Co", "Co", "Co", "Co", "Co", "Co", "Co", "Co", "Co", "Co", "Co", "Co", "Co", "Co", "Co", "Co", "Co", "Co", "Co", "Co", "Co", "Co", "Co", "Co", "Co", "Co", "Co", "Co", "Co", "Co", "Co", "Co", "Co", "Co", "Co", "Co", "Co", "Co", "Co", "Co", "Co", "Co", "Co", "Co", "Co", "Co", "Co", "Co", "Co", "Co", "Co", "Co", "Co", "Co", "Co", "Co", "Co", "Co", "Co", "Co", "Co", "Co", "Co", "Co", "Co", "Co", "Co", "Co", "Co", "Co", "Co", "Co", "Co"], "cell": [[6.178, 2.140122, 0.0], [1.2356, 6.420366, 0.0], [1.2356, -3.56687, 24.167073]], "positions": [[3.109958, 3.232717, 21.205928], [8.099019, 4.728176, 19.216501], [3.102737, -1.06841, 21.168282], [1.842533, -1.735277, 19.167559], [4.30839, 1.082923, 21.205928], [3.066512, 0.329176, 19.167559], [5.570951, 3.195693, 21.205928], [4.329766, 2.503778, 19.193029], [5.565366, -1.063092, 21.180393], [5.607125, 4.547676, 19.216501], [6.792076, 1.072266, 21.168282], [5.461155, 0.375604, 19.216501], [8.036886, 3.227232, 21.168282], [6.844653, 2.497068, 19.167559], [0.62075, 0.366037, 1.018913], [8.038783, 4.641519, 23.182431], [1.853599, 2.504658, 1.017459], [1.856845, -1.771724, 23.183884], [3.093213, 4.64079, 1.018913], [3.09092, 0.359794, 23.183884], [4.332936, 6.784751, 1.018913], [4.329766, 2.503778, 23.198662], [4.329766, 2.503778, 1.002681], [4.326596, -1.777195, 23.182431], [5.568612, 4.647761, 1.017459], [5.56632, 0.366766, 23.182431], [6.802687, 6.77928, 1.017459], [6.805933, 2.502897, 23.183884], [0.560513, 0.27938, 4.984842], [5.549575, 1.774838, 2.995415], [1.814879, 2.510487, 5.033784], [0.622646, 1.780323, 3.033061], [3.198378, 4.631952, 4.984842], [1.867456, 3.935289, 3.033061], [3.052408, 0.459879, 4.984842], [3.094166, 6.070648, 3.02095], [4.329766, 2.503778, 5.008314], [3.088582, 1.811862, 2.995415], [5.593021, 4.678379, 5.033784], [4.351142, 3.924633, 2.995415], [6.816999, 6.742833, 5.033784], [5.556796, 6.075965, 3.033061], [1.35106, -1.677017, 15.078952], [6.196111, 0.234161, 17.068379], [4.862754, 3.838095, 15.116598], [3.460077, 3.582513, 17.117321], [7.140845, 2.893567, 15.078952], [5.698824, 2.717583, 17.117321], [3.261794, -0.125582, 15.078952], [1.858566, -0.349718, 17.091851], [6.800966, 5.357274, 15.104486], [4.126539, -1.165478, 17.068379], [2.90772, 2.2982, 15.116598], [7.609048, 4.162406, 17.068379], [5.218825, 1.375039, 15.116598], [3.830398, 1.211237, 17.117321], [2.564355, 4.742569, 11.098894], [6.095178, 0.264987, 13.102449], [4.855951, 3.824851, 11.100347], [3.448776, 3.620003, 13.100996], [7.151322, 2.913273, 11.098894], [5.736941, 2.708625, 13.100996], [3.273622, -0.144509, 11.098894], [1.858566, -0.349718, 13.086218], [6.800966, 5.357274, 11.115126], [5.38591, 5.152064, 13.102449], [2.922591, 2.298931, 11.100347], [1.508211, 2.094282, 13.102449], [5.210756, 1.387552, 11.100347], [3.803581, 1.182705, 13.100996], [2.463421, 4.773394, 7.132964], [7.308473, 6.684573, 9.122391], [4.829134, 3.796319, 7.084023], [3.440708, 3.632517, 9.084745], [1.050484, 0.84515, 7.132964], [5.751812, 2.709356, 9.084745], [4.532993, 6.173033, 7.132964], [1.858566, -0.349718, 9.096857], [6.800966, 5.357274, 7.109492], [5.397738, 5.133138, 9.122391], [2.960709, 2.289972, 7.084023], [1.518688, 2.113989, 9.122391], [5.199456, 1.425042, 7.084023], [3.796779, 1.169461, 9.084745]]}, "relaxed_by_dft_angstrom": {"symbols": ["Co", "Co", "Co", "Co", "Co", "Co", "Co", "Co", "Co", "Co", "Co", "Co", "Co", "Co", "Co", "Co", "Co", "Co", "Co", "Co", "Co", "Co", "Co", "Co", "Co", "Co", "Co", "Co", "Co", "Co", "Co", "Co", "Co", "Co", "Co", "Co", "Co", "Co", "Co", "Co", "Co", "Co", "Co", "Co", "Co", "Co", "Co", "Co", "Co", "Co", "Co", "Co", "Co", "Co", "Co", "Co", "Co", "Co", "Co", "Co", "Co", "Co", "Co", "Co", "Co", "Co", "Co", "Co", "Co", "Co", "Co", "Co", "Co", "Co", "Co", "Co", "Co", "Co", "Co", "Co", "Co", "Co", "Co", "Co"], "cell": [[6.178, 2.140122, 0.0], [1.2356, 6.420366, 0.0], [1.2356, -3.56687, 24.167073]], "positions": [[3.113488, 3.237392, 21.178122], [8.104955, 4.732617, 19.207993], [3.109112, -1.064983, 21.14821], [1.845696, -1.74068, 19.164713], [4.302576, 1.083643, 21.178122], [3.06961, 0.334617, 19.164713], [5.573234, 3.190298, 21.178122], [4.329766, 2.503778, 19.206269], [5.565366, -1.063092, 21.175832], [5.608003, 4.540315, 19.207993], [6.791856, 1.065032, 21.14821], [5.454341, 0.378523, 19.207993], [8.030731, 3.231041, 21.14821], [6.838393, 2.497031, 19.164713], [0.619379, 0.366729, 1.002921], [8.040153, 4.640826, 23.198422], [1.853692, 2.502887, 0.995248], [1.855358, -1.77269, 23.206095], [3.093298, 4.639257, 1.002921], [3.0925, 0.358989, 23.206095], [4.334221, 6.785591, 1.002921], [4.329766, 2.503778, 23.218346], [4.329766, 2.503778, 0.982997], [4.325311, -1.778036, 23.198422], [5.567032, 4.648567, 0.995248], [5.566234, 0.368299, 23.198422], [6.804175, 6.780246, 0.995248], [6.805841, 2.504668, 23.206095], [0.554578, 0.274939, 4.99335], [5.546044, 1.770163, 3.023222], [1.821139, 2.510525, 5.03663], [0.628802, 1.776515, 3.053133], [3.205192, 4.629032, 4.99335], [1.867677, 3.942524, 3.053133], [3.051529, 0.467241, 4.99335], [3.094166, 6.070648, 3.025511], [4.329766, 2.503778, 4.995074], [3.086298, 1.817257, 3.023222], [5.589923, 4.672939, 5.03663], [4.356956, 3.923913, 3.023222], [6.813837, 6.748235, 5.03663], [5.55042, 6.072539, 3.053133], [1.356725, -1.678507, 15.106758], [6.203522, 0.234343, 17.076887], [4.869883, 3.839346, 15.13667], [3.459219, 3.588715, 17.120167], [7.136722, 2.889405, 15.106758], [5.704623, 2.715225, 17.120167], [3.260251, -0.119931, 15.106758], [1.858566, -0.349718, 17.078611], [6.800966, 5.357274, 15.109048], [4.122676, -1.15915, 17.076887], [2.903072, 2.303748, 15.13667], [7.6055, 4.155896, 17.076887], [5.216344, 1.368239, 15.13667], [3.825457, 1.207394, 17.120167], [2.563706, 4.741177, 11.114885], [6.095826, 0.266379, 13.086458], [4.854928, 3.8263, 11.122559], [3.44701, 3.619842, 13.078785], [7.15044, 2.914531, 11.114885], [5.737685, 2.710235, 13.078785], [3.275152, -0.144374, 11.114885], [1.858566, -0.349718, 13.066533], [6.800966, 5.357274, 11.13481], [5.384381, 5.15193, 13.086458], [2.921848, 2.29732, 11.122559], [1.509092, 2.093025, 13.086458], [5.212523, 1.387713, 11.122559], [3.804604, 1.181256, 13.078785], [2.45601, 4.773212, 7.124457], [7.302807, 6.686062, 9.094585], [4.834076, 3.800162, 7.081176], [3.443188, 3.639317, 9.064674], [1.054032, 0.851659, 7.124457], [5.756461, 2.703808, 9.064674], [4.536856, 6.166706, 7.124457], [1.858566, -0.349718, 9.092295], [6.800966, 5.357274, 7.122733], [5.399281, 5.127486, 9.094585], [2.95491, 2.292331, 7.081176], [1.52281, 2.118151, 9.094585], [5.200313, 1.418841, 7.081176], [3.78965, 1.168209, 9.064674]]}}, {"cell": "Σ7(0001) twist boundary with one Cd", "site": "in place of one Co, 0.4 Å from site 1, with like sites only 2.26 Å apart, 10 neighbours at 2.43–2.63 Å and the next at 3.14", "energy_from_the_grain_eV": -0.261, "dft_version": "0.2.0", "k_mesh": [5, 5, 2], "energy_eV": -434181.3024094478, "stress_GPa": [[-3.0208, 0.0012, 0.0331], [0.0012, -3.0127, -0.0061], [0.0331, -0.0061, -5.3641]], "total_site_moment_bohr_magnetons": 157.23, "start_made_by": "relaxation in the learned potential PET-OMat", "start_angstrom": {"symbols": ["Co", "Co", "Co", "Co", "Co", "Co", "Co", "Co", "Co", "Co", "Co", "Co", "Co", "Co", "Co", "Co", "Co", "Co", "Co", "Co", "Co", "Co", "Co", "Co", "Co", "Co", "Co", "Co", "Cd", "Co", "Co", "Co", "Co", "Co", "Co", "Co", "Co", "Co", "Co", "Co", "Co", "Co", "Co", "Co", "Co", "Co", "Co", "Co", "Co", "Co", "Co", "Co", "Co", "Co", "Co", "Co", "Co", "Co", "Co", "Co", "Co", "Co", "Co", "Co", "Co", "Co", "Co", "Co", "Co", "Co", "Co", "Co", "Co", "Co", "Co", "Co", "Co", "Co", "Co", "Co", "Co", "Co", "Co", "Co"], "cell": [[6.178, 2.140122, 0.0], [1.2356, 6.420366, 0.0], [1.2356, -3.56687, 24.167073]], "positions": [[3.276505, 3.426429, 21.162273], [8.23832, 4.888329, 19.16499], [3.292407, -0.875503, 21.153481], [2.062678, -1.609689, 19.170654], [4.478529, 1.281268, 21.145747], [3.205922, 0.49108, 19.210032], [5.739861, 3.402394, 21.136287], [4.469426, 2.705421, 19.186739], [5.755348, -0.836961, 21.168995], [5.85168, 4.821704, 19.204368], [6.994947, 1.275668, 21.144021], [5.700878, 0.673239, 19.204368], [8.20042, 3.43826, 21.144021], [6.973511, 2.70834, 19.161042], [0.800403, 0.568951, 0.970636], [8.216683, 4.846375, 23.180928], [2.038821, 2.714583, 0.954686], [2.034675, -1.572059, 23.187147], [3.279286, 4.841812, 0.960905], [3.271201, 0.566689, 23.174942], [4.516827, 6.994046, 0.961782], [4.509846, 2.709047, 23.18462], [4.500993, 2.705568, 0.957213], [4.509627, -1.575224, 23.168723], [5.735142, 4.853053, 0.955563], [5.745101, 0.573077, 23.168723], [6.981743, 6.981266, 0.955563], [6.979681, 2.710151, 23.175521], [0.795839, 0.563817, 5.069673], [5.701854, 1.964612, 2.950036], [2.048228, 2.824932, 5.001648], [0.80505, 2.03765, 2.942301], [3.378394, 4.783352, 5.007313], [2.056474, 4.171312, 3.000208], [3.380501, 0.621715, 5.018214], [3.314642, 6.25452, 2.926787], [4.405377, 2.654104, 4.985564], [3.236183, 2.002279, 3.007943], [5.646957, 4.913895, 5.012549], [4.530017, 4.103586, 3.007943], [6.962323, 6.877097, 5.012549], [5.737797, 6.271824, 3.00226], [1.17326, -1.870905, 15.154884], [5.962749, -0.044285, 17.086933], [4.692906, 3.611661, 15.147151], [3.27212, 3.427959, 17.128908], [6.975652, 2.704219, 15.125204], [5.609179, 2.484819, 17.118887], [3.0925, -0.318759, 15.144997], [1.681535, -0.513134, 17.102803], [6.606712, 5.139881, 15.12175], [3.868493, -1.442044, 17.086933], [2.725303, 2.109456, 15.147151], [7.472858, 4.004464, 17.124552], [5.058083, 1.16275, 15.137264], [3.693082, 1.053654, 17.081268], [2.380479, 4.522846, 11.158296], [5.924579, 0.057277, 13.122074], [4.672652, 3.644324, 11.164517], [3.271209, 3.421594, 13.113827], [6.978892, 2.709638, 11.166965], [5.564711, 2.508476, 13.101277], [3.107252, -0.345611, 11.165411], [1.684193, -0.557108, 13.103804], [6.619352, 5.160662, 11.169104], [5.209037, 4.948882, 13.122074], [2.763375, 2.096543, 11.164517], [1.336042, 1.893884, 13.107497], [5.038012, 1.170267, 11.171632], [3.627847, 0.978673, 13.115854], [2.33949, 4.539721, 7.09529], [7.13725, 6.501244, 9.096722], [4.709299, 3.668524, 7.100954], [3.275455, 3.428556, 9.074038], [0.805323, 0.574768, 7.461113], [5.518556, 2.497003, 9.184702], [4.311446, 6.009107, 7.101453], [1.712961, -0.598305, 9.200215], [6.687476, 5.161036, 7.123202], [5.240773, 4.946, 9.096722], [2.761866, 2.063044, 7.100954], [1.360576, 1.944815, 9.176968], [5.002715, 1.222713, 7.107117], [3.607646, 0.952727, 9.104456]]}, "relaxed_by_dft_angstrom": {"symbols": ["Co", "Co", "Co", "Co", "Co", "Co", "Co", "Co", "Co", "Co", "Co", "Co", "Co", "Co", "Co", "Co", "Co", "Co", "Co", "Co", "Co", "Co", "Co", "Co", "Co", "Co", "Co", "Co", "Cd", "Co", "Co", "Co", "Co", "Co", "Co", "Co", "Co", "Co", "Co", "Co", "Co", "Co", "Co", "Co", "Co", "Co", "Co", "Co", "Co", "Co", "Co", "Co", "Co", "Co", "Co", "Co", "Co", "Co", "Co", "Co", "Co", "Co", "Co", "Co", "Co", "Co", "Co", "Co", "Co", "Co", "Co", "Co", "Co", "Co", "Co", "Co", "Co", "Co", "Co", "Co", "Co", "Co", "Co", "Co"], "cell": [[6.178, 2.140122, 0.0], [1.2356, 6.420366, 0.0], [1.2356, -3.56687, 24.167073]], "positions": [[3.270563, 3.420021, 21.170004], [8.241072, 4.882787, 19.162669], [3.288154, -0.879902, 21.171667], [2.051767, -1.615446, 19.159518], [4.481465, 1.27343, 21.173529], [3.201657, 0.475552, 19.208137], [5.729936, 3.400928, 21.157643], [4.46069, 2.710768, 19.163657], [5.749105, -0.837268, 21.171423], [5.854446, 4.828931, 19.207858], [6.999351, 1.278354, 21.155901], [5.698106, 0.670915, 19.210318], [8.203479, 3.438489, 21.156188], [6.979029, 2.705308, 19.183599], [0.799514, 0.566517, 0.970421], [8.213754, 4.841231, 23.175593], [2.03625, 2.705601, 0.977986], [2.030754, -1.573242, 23.175481], [3.269613, 4.845821, 0.977521], [3.266918, 0.562368, 23.159402], [4.510276, 6.989982, 0.982267], [4.508952, 2.708519, 23.175565], [4.506848, 2.707323, 0.977684], [4.5098, -1.575777, 23.159396], [5.737407, 4.847768, 0.982222], [5.740717, 0.56952, 23.159258], [6.978616, 6.981634, 0.982842], [6.977224, 2.705309, 23.176186], [0.804925, 0.568873, 5.126871], [5.718198, 1.979446, 2.944954], [2.039954, 2.822087, 4.993888], [0.800951, 2.0238, 2.944743], [3.371041, 4.79053, 4.994171], [2.056604, 4.159084, 2.980053], [3.374707, 0.604341, 4.996843], [3.297088, 6.258388, 2.944276], [4.412092, 2.65432, 4.991461], [3.239646, 1.998137, 2.980597], [5.665974, 4.917041, 4.994563], [4.519246, 4.104227, 2.980359], [6.962243, 6.886043, 4.993258], [5.74274, 6.274095, 2.986532], [1.173458, -1.860247, 15.143406], [5.954634, -0.045258, 17.087769], [4.69208, 3.606977, 15.145209], [3.275955, 3.42296, 17.112175], [6.981628, 2.711104, 15.120882], [5.613248, 2.495405, 17.130672], [3.099556, -0.319564, 15.127154], [1.675399, -0.505081, 17.126617], [6.606688, 5.144452, 15.129319], [3.873396, -1.439287, 17.085312], [2.725607, 2.105972, 15.144721], [7.477768, 4.002816, 17.126997], [5.063787, 1.168749, 15.129506], [3.705553, 1.057487, 17.087596], [2.376258, 4.520259, 11.151221], [5.924668, 0.059592, 13.132355], [4.674104, 3.653457, 11.150542], [3.275501, 3.424387, 13.125153], [6.981554, 2.710713, 11.153287], [5.562064, 2.51294, 13.10189], [3.106345, -0.328909, 11.162826], [1.685032, -0.559752, 13.101893], [6.609151, 5.154469, 11.162849], [5.214061, 4.952167, 13.132386], [2.774343, 2.097544, 11.150798], [1.342659, 1.899204, 13.101935], [5.051285, 1.166173, 11.162102], [3.629073, 0.981285, 13.13225], [2.348619, 4.546316, 7.072436], [7.140108, 6.518938, 9.091836], [4.708659, 3.658836, 7.07374], [3.273414, 3.422757, 9.03895], [0.801108, 0.568015, 7.552782], [5.48728, 2.498341, 9.21665], [4.310042, 6.016407, 7.08083], [1.73131, -0.617487, 9.216391], [6.68423, 5.16313, 7.081308], [5.256539, 4.94702, 9.092233], [2.759139, 2.058528, 7.075137], [1.365149, 1.967447, 9.21762], [5.00041, 1.225809, 7.080373], [3.601258, 0.943119, 9.092787]]}}, {"cell": "Σ7(0001) twist boundary with one Cd", "site": "in place of one Co, 0.0 Å from site 4, with like sites only 2.50 Å apart, 12 neighbours at 2.53–2.61 Å and the next at 3.36", "energy_from_the_grain_eV": 0.059, "dft_version": "0.2.0", "k_mesh": [5, 5, 2], "energy_eV": -434180.9910102968, "stress_GPa": [[-3.489, 0.0356, 0.0735], [0.0356, -3.5349, -0.1128], [0.0735, -0.1128, -5.0998]], "total_site_moment_bohr_magnetons": 157.45, "start_made_by": "relaxation in the learned potential PET-OMat", "start_angstrom": {"symbols": ["Co", "Co", "Co", "Co", "Co", "Co", "Co", "Co", "Co", "Co", "Co", "Co", "Co", "Co", "Co", "Co", "Co", "Co", "Co", "Co", "Co", "Co", "Co", "Co", "Co", "Co", "Co", "Co", "Co", "Co", "Co", "Co", "Co", "Co", "Co", "Co", "Co", "Co", "Co", "Co", "Co", "Co", "Co", "Co", "Cd", "Co", "Co", "Co", "Co", "Co", "Co", "Co", "Co", "Co", "Co", "Co", "Co", "Co", "Co", "Co", "Co", "Co", "Co", "Co", "Co", "Co", "Co", "Co", "Co", "Co", "Co", "Co", "Co", "Co", "Co", "Co", "Co", "Co", "Co", "Co", "Co", "Co", "Co", "Co"], "cell": [[6.178, 2.140122, 0.0], [1.2356, 6.420366, 0.0], [1.2356, -3.56687, 24.167073]], "positions": [[3.114152, 3.23682, 21.209984], [8.101458, 4.727368, 19.221593], [3.113132, -1.061228, 21.190425], [1.846865, -1.730252, 19.228808], [4.309597, 1.077737, 21.210768], [3.080812, 0.337879, 19.197441], [5.578204, 3.187864, 21.225475], [4.325565, 2.497542, 19.26653], [5.574573, -1.060198, 21.203436], [5.606402, 4.529917, 19.274494], [6.792796, 1.064853, 21.193634], [5.463861, 0.386482, 19.22826], [8.042894, 3.237555, 21.190272], [6.864645, 2.49522, 19.234052], [0.622763, 0.366553, 1.018982], [8.042633, 4.642481, 23.225159], [1.856982, 2.503254, 1.011414], [1.860257, -1.774226, 23.232678], [3.097455, 4.639543, 1.0198], [3.097124, 0.359982, 23.234732], [4.337369, 6.78612, 1.018134], [4.331811, 2.50241, 23.244136], [4.333441, 2.50403, 0.999501], [4.33069, -1.777011, 23.224794], [5.570946, 4.648724, 1.011378], [5.569189, 0.367651, 23.226734], [6.808138, 6.780627, 1.012241], [6.812302, 2.5046, 23.235008], [0.555006, 0.27094, 4.989483], [5.547402, 1.769138, 3.028426], [1.82193, 2.510126, 5.031041], [0.631066, 1.775181, 3.058678], [3.209118, 4.626302, 4.989729], [1.869846, 3.942445, 3.059014], [3.050076, 0.468547, 4.988469], [3.096348, 6.070118, 3.030928], [4.332292, 2.503429, 4.990385], [3.088655, 1.817906, 3.028348], [5.592831, 4.672379, 5.032097], [4.360012, 3.923293, 3.028858], [6.814028, 6.747366, 5.032708], [5.551782, 6.072349, 3.05849], [1.279648, -1.646215, 15.089669], [6.205137, 0.227878, 17.088227], [4.868526, 3.833639, 15.171272], [3.388649, 3.564685, 17.257196], [7.206743, 2.840367, 15.100744], [5.731983, 2.639919, 17.268059], [3.2667, -0.048057, 15.11748], [1.874806, -0.367663, 17.101099], [6.859586, 5.402609, 15.095005], [4.164157, -1.072067, 17.219693], [2.828404, 2.270581, 15.138823], [7.568478, 4.138905, 17.080561], [5.220113, 1.294592, 15.134367], [3.806377, 1.234488, 17.132418], [2.563641, 4.753148, 11.077887], [6.093878, 0.270836, 13.044376], [4.858146, 3.830377, 11.09099], [3.403227, 3.618274, 12.981837], [7.160658, 2.913531, 11.082244], [5.767193, 2.680109, 12.982819], [3.279168, -0.132445, 11.082795], [1.878694, -0.353386, 13.046951], [6.812296, 5.359263, 11.097757], [5.401086, 5.195949, 12.99087], [2.918041, 2.29675, 11.090194], [1.496027, 2.08547, 13.066632], [5.208768, 1.386122, 11.086496], [3.802464, 1.202018, 13.064319], [2.460049, 4.778184, 7.109205], [7.305327, 6.69025, 9.067109], [4.839273, 3.802661, 7.069834], [3.44546, 3.642698, 9.042744], [1.061186, 0.856422, 7.106255], [5.762173, 2.70784, 9.042433], [4.544647, 6.168782, 7.106867], [1.864436, -0.345568, 9.063287], [6.805851, 5.360622, 7.108036], [5.402455, 5.132706, 9.071459], [2.959787, 2.298421, 7.065147], [1.52511, 2.121148, 9.066115], [5.206031, 1.423547, 7.066975], [3.792219, 1.173778, 9.035535]]}, "relaxed_by_dft_angstrom": {"symbols": ["Co", "Co", "Co", "Co", "Co", "Co", "Co", "Co", "Co", "Co", "Co", "Co", "Co", "Co", "Co", "Co", "Co", "Co", "Co", "Co", "Co", "Co", "Co", "Co", "Co", "Co", "Co", "Co", "Co", "Co", "Co", "Co", "Co", "Co", "Co", "Co", "Co", "Co", "Co", "Co", "Co", "Co", "Co", "Co", "Cd", "Co", "Co", "Co", "Co", "Co", "Co", "Co", "Co", "Co", "Co", "Co", "Co", "Co", "Co", "Co", "Co", "Co", "Co", "Co", "Co", "Co", "Co", "Co", "Co", "Co", "Co", "Co", "Co", "Co", "Co", "Co", "Co", "Co", "Co", "Co", "Co", "Co", "Co", "Co"], "cell": [[6.178, 2.140122, 0.0], [1.2356, 6.420366, 0.0], [1.2356, -3.56687, 24.167073]], "positions": [[3.107035, 3.239704, 21.213163], [8.086697, 4.740068, 19.232071], [3.101544, -1.055105, 21.18402], [1.829955, -1.730076, 19.219649], [4.300436, 1.081553, 21.212036], [3.068782, 0.3515, 19.184518], [5.570237, 3.197879, 21.227482], [4.319493, 2.510861, 19.26035], [5.566235, -1.055671, 21.198946], [5.593519, 4.542112, 19.26782], [6.785353, 1.072931, 21.192292], [5.45707, 0.400387, 19.236869], [8.036987, 3.239543, 21.19289], [6.855414, 2.509514, 19.22971], [0.619248, 0.367061, 1.020595], [8.036508, 4.643263, 23.219553], [1.853434, 2.503416, 1.014322], [1.856373, -1.771612, 23.2251], [3.094692, 4.639089, 1.022048], [3.09176, 0.360588, 23.229003], [4.333998, 6.786703, 1.019376], [4.327134, 2.502974, 23.238061], [4.32955, 2.503924, 1.002617], [4.324525, -1.776229, 23.215797], [5.568234, 4.648219, 1.014722], [5.565395, 0.369609, 23.220854], [6.804889, 6.780912, 1.014982], [6.807409, 2.505003, 23.229481], [0.553892, 0.268291, 4.989829], [5.546531, 1.76933, 3.024604], [1.820881, 2.510514, 5.031527], [0.629352, 1.775247, 3.055621], [3.210365, 4.627327, 4.991806], [1.868037, 3.941374, 3.055968], [3.047794, 0.469765, 4.988229], [3.094775, 6.069082, 3.028074], [4.33176, 2.502715, 4.993038], [3.087896, 1.816358, 3.023658], [5.592349, 4.671777, 5.035474], [4.357746, 3.922876, 3.025061], [6.813384, 6.745432, 5.03503], [5.551136, 6.071133, 3.054999], [1.288286, -1.668481, 15.097742], [6.209986, 0.216954, 17.1114], [4.874893, 3.824248, 15.122346], [3.436443, 3.577858, 17.229606], [7.213132, 2.829867, 15.104591], [5.732992, 2.636757, 17.238258], [3.2848, -0.053238, 15.10447], [1.887606, -0.373737, 17.107225], [6.851936, 5.398604, 15.098008], [4.165845, -1.087959, 17.180409], [2.827976, 2.280556, 15.132463], [7.57324, 4.136417, 17.098829], [5.241128, 1.29996, 15.13287], [3.811438, 1.230328, 17.127481], [2.566846, 4.750175, 11.081928], [6.102347, 0.266805, 13.066796], [4.861711, 3.82601, 11.073921], [3.410702, 3.615048, 13.006556], [7.164087, 2.912989, 11.084402], [5.77367, 2.674607, 13.003692], [3.280165, -0.137471, 11.086781], [1.88252, -0.357036, 13.067134], [6.815708, 5.355552, 11.097868], [5.408425, 5.194943, 13.009692], [2.924608, 2.29372, 11.091381], [1.50211, 2.081207, 13.079754], [5.212123, 1.381838, 11.08853], [3.80812, 1.202366, 13.081238], [2.458455, 4.779883, 7.111125], [7.307035, 6.688571, 9.073226], [4.838224, 3.802656, 7.073774], [3.444769, 3.639306, 9.049736], [1.063009, 0.857863, 7.105233], [5.764347, 2.706426, 9.049168], [4.545351, 6.168447, 7.106101], [1.865408, -0.348816, 9.064382], [6.806452, 5.360629, 7.108147], [5.402414, 5.133935, 9.07921], [2.960702, 2.297167, 7.063574], [1.524354, 2.120116, 9.071108], [5.206338, 1.424673, 7.067176], [3.795544, 1.173899, 9.039725]]}}, {"cell": "Σ7(0001) twist boundary with one Cd", "site": "in place of one Co, 0.1 Å from site 3, 12 neighbours at 2.51–2.59 Å and the next at 3.49", "energy_from_the_grain_eV": 0.099, "dft_version": "0.2.0", "k_mesh": [5, 5, 2], "energy_eV": -434180.9476701317, "stress_GPa": [[-3.2892, -0.0065, 0.0092], [-0.0065, -3.272, -0.0309], [0.0092, -0.0309, -5.2288]], "total_site_moment_bohr_magnetons": 157.12, "start_made_by": "relaxation in the learned potential PET-OMat", "start_angstrom": {"symbols": ["Co", "Co", "Co", "Co", "Co", "Co", "Co", "Co", "Co", "Co", "Co", "Co", "Co", "Co", "Co", "Co", "Co", "Co", "Co", "Co", "Co", "Co", "Co", "Co", "Co", "Co", "Co", "Co", "Co", "Co", "Co", "Co", "Co", "Co", "Co", "Co", "Cd", "Co", "Co", "Co", "Co", "Co", "Co", "Co", "Co", "Co", "Co", "Co", "Co", "Co", "Co", "Co", "Co", "Co", "Co", "Co", "Co", "Co", "Co", "Co", "Co", "Co", "Co", "Co", "Co", "Co", "Co", "Co", "Co", "Co", "Co", "Co", "Co", "Co", "Co", "Co", "Co", "Co", "Co", "Co", "Co", "Co", "Co", "Co"], "cell": [[6.178, 2.140122, 0.0], [1.2356, 6.420366, 0.0], [1.2356, -3.56687, 24.167073]], "positions": [[3.115961, 3.238324, 21.16173], [8.108613, 4.736137, 19.201037], [3.112083, -1.06497, 21.130287], [1.848451, -1.739185, 19.158822], [4.30465, 1.084505, 21.16173], [3.071055, 0.335442, 19.158822], [5.575569, 3.19085, 21.16173], [4.33206, 2.50456, 19.201099], [5.56766, -1.06231, 21.16031], [5.611985, 4.538546, 19.201037], [6.793146, 1.065611, 21.130287], [5.453582, 0.379118, 19.201037], [8.033351, 3.232793, 21.130287], [6.841073, 2.497057, 19.158822], [0.621638, 0.378521, 0.959033], [8.0426, 4.639565, 23.171673], [1.846881, 2.49976, 0.959895], [1.855538, -1.770339, 23.173902], [3.086074, 4.634504, 0.959033], [3.094491, 0.357155, 23.173902], [4.346067, 6.780897, 0.959033], [4.33206, 2.50456, 23.189522], [4.33206, 2.50456, 0.945501], [4.325759, -1.776366, 23.171673], [5.570492, 4.659188, 0.959895], [5.57022, 0.370235, 23.171673], [6.814407, 6.775098, 0.959895], [6.810551, 2.506496, 23.173902], [0.666917, 0.283747, 4.93225], [5.582708, 1.755079, 2.930105], [1.74688, 2.463125, 5.081884], [0.609789, 1.789083, 3.043028], [3.145513, 4.721103, 4.93225], [1.870417, 3.91896, 3.043028], [3.005751, 0.368708, 4.93225], [3.09646, 6.07143, 2.932448], [4.33206, 2.50456, 5.058733], [3.057666, 1.796206, 2.930105], [5.588767, 4.764108, 5.081884], [4.355805, 3.962394, 2.930105], [6.896134, 6.706811, 5.081884], [5.573575, 6.08588, 3.043028], [1.359923, -1.678007, 15.124077], [6.208393, 0.234457, 17.084127], [4.872494, 3.840715, 15.152957], [3.46214, 3.588668, 17.125608], [7.138319, 2.889546, 15.124077], [5.705886, 2.715878, 17.125608], [3.262337, -0.118225, 15.124077], [1.86086, -0.348936, 17.084164], [6.80326, 5.358056, 15.126794], [4.12426, -1.155803, 17.084127], [2.904699, 2.304512, 15.152957], [7.605927, 4.154781, 17.084127], [5.218987, 1.368453, 15.152957], [3.828154, 1.209133, 17.125608], [2.566276, 4.749574, 11.155822], [6.099528, 0.265898, 13.115072], [4.86047, 3.82956, 11.166011], [3.449499, 3.620935, 13.106395], [7.15919, 2.911265, 11.155822], [5.74015, 2.710692, 13.106395], [3.270712, -0.14716, 11.155822], [1.86086, -0.348936, 13.098441], [6.80326, 5.358056, 11.174157], [5.387064, 5.154563, 13.115072], [2.920371, 2.299676, 11.166011], [1.509588, 2.093219, 13.115072], [5.215338, 1.384443, 11.166011], [3.806531, 1.182053, 13.106395], [2.493753, 4.748534, 7.128341], [7.323566, 6.680084, 9.137311], [4.852922, 3.852001, 7.229935], [3.442295, 3.642856, 9.135731], [1.016552, 0.834471, 7.128341], [5.762737, 2.705971, 9.135731], [4.543474, 6.210919, 7.128341], [1.86086, -0.348936, 9.104731], [6.80326, 5.358056, 7.167299], [5.398195, 5.147639, 9.137311], [2.90471, 2.281919, 7.229935], [1.510017, 2.106321, 9.137311], [5.238547, 1.379759, 7.229935], [3.791149, 1.164852, 9.135731]]}, "relaxed_by_dft_angstrom": {"symbols": ["Co", "Co", "Co", "Co", "Co", "Co", "Co", "Co", "Co", "Co", "Co", "Co", "Co", "Co", "Co", "Co", "Co", "Co", "Co", "Co", "Co", "Co", "Co", "Co", "Co", "Co", "Co", "Co", "Co", "Co", "Co", "Co", "Co", "Co", "Co", "Co", "Cd", "Co", "Co", "Co", "Co", "Co", "Co", "Co", "Co", "Co", "Co", "Co", "Co", "Co", "Co", "Co", "Co", "Co", "Co", "Co", "Co", "Co", "Co", "Co", "Co", "Co", "Co", "Co", "Co", "Co", "Co", "Co", "Co", "Co", "Co", "Co", "Co", "Co", "Co", "Co", "Co", "Co", "Co", "Co", "Co", "Co", "Co", "Co"], "cell": [[6.178, 2.140122, 0.0], [1.2356, 6.420366, 0.0], [1.2356, -3.56687, 24.167073]], "positions": [[3.115829, 3.237092, 21.177808], [8.109238, 4.742291, 19.201396], [3.112136, -1.063187, 21.138887], [1.847853, -1.737016, 19.159509], [4.305784, 1.085007, 21.177808], [3.069475, 0.333839, 19.159509], [5.574567, 3.191581, 21.177808], [4.33206, 2.50456, 19.200678], [5.56766, -1.06231, 21.181092], [5.617002, 4.534928, 19.201396], [6.794663, 1.064674, 21.138887], [5.447939, 0.376583, 19.201396], [8.031781, 3.231948, 21.138887], [6.843251, 2.49649, 19.159509], [0.620236, 0.383157, 0.983897], [8.044403, 4.636435, 23.164754], [1.84831, 2.501309, 0.978805], [1.856136, -1.769594, 23.161491], [3.08276, 4.630971, 0.983897], [3.093547, 0.357302, 23.161491], [4.350784, 6.779795, 0.983897], [4.33206, 2.50456, 23.190126], [4.33206, 2.50456, 0.945088], [4.322146, -1.776362, 23.164754], [5.57112, 4.657175, 0.978805], [5.57203, 0.373362, 23.164754], [6.81235, 6.775561, 0.978805], [6.810896, 2.505606, 23.161491], [0.658693, 0.261654, 4.94318], [5.577462, 1.749651, 2.914687], [1.742051, 2.465873, 5.086363], [0.610632, 1.788233, 3.035124], [3.168757, 4.725028, 4.94318], [1.870731, 3.920116, 3.035124], [2.99073, 0.386876, 4.94318], [3.09646, 6.07143, 2.931673], [4.33206, 2.50456, 5.0572], [3.055588, 1.803464, 2.914687], [5.59356, 4.766917, 5.086363], [4.363129, 3.960564, 2.914687], [6.896168, 6.701256, 5.086363], [5.572417, 6.085574, 3.035124], [1.359471, -1.67854, 15.121727], [6.209919, 0.233338, 17.086001], [4.871469, 3.840575, 15.151947], [3.462746, 3.588129, 17.129638], [7.138084, 2.890203, 15.121727], [5.705115, 2.715623, 17.129638], [3.263025, -0.11835, 15.121727], [1.86086, -0.348936, 17.088241], [6.80326, 5.358056, 15.1271], [4.124466, -1.153922, 17.086001], [2.905332, 2.303694, 15.151947], [7.604195, 4.154019, 17.086001], [5.219379, 1.36941, 15.151947], [3.828319, 1.209927, 17.129638], [2.567535, 4.749364, 11.153128], [6.100679, 0.265808, 13.116507], [4.86142, 3.826527, 11.156461], [3.449703, 3.621044, 13.106355], [7.15838, 2.910281, 11.153128], [5.740142, 2.710461, 13.106355], [3.270264, -0.145966, 11.153128], [1.86086, -0.348936, 13.104166], [6.80326, 5.358056, 11.169623], [5.386566, 5.155604, 13.116507], [2.922522, 2.302015, 11.156461], [1.508935, 2.092267, 13.116507], [5.212237, 1.385137, 11.156461], [3.806334, 1.182174, 13.106355], [2.493381, 4.743995, 7.123714], [7.330299, 6.679414, 9.138896], [4.839392, 3.853454, 7.202916], [3.438997, 3.634716, 9.126662], [1.012807, 0.837062, 7.123714], [5.757335, 2.712897, 9.126662], [4.547591, 6.212866, 7.123714], [1.86086, -0.348936, 9.083985], [6.80326, 5.358056, 7.179774], [5.39541, 5.153806, 9.138896], [2.910218, 2.269475, 7.202916], [1.50607, 2.100825, 9.138896], [5.24657, 1.39075, 7.202916], [3.799847, 1.166067, 9.126662]]}}], "run_times": ["r²SCAN lattice constants in the DFT code (2 atoms): 114 s on 16 vCPUs (AMD EPYC).", "r²SCAN equation of state in the DFT code (2 atoms): 35 s on 16 vCPUs (AMD EPYC).", "vibrations with the learned potential PET-OMat (96 atoms): 72 s on 16 vCPUs (AMD EPYC).", "search for sites, and vibrations, with the learned potential PET-OMat, 4 runs (80 to 96 atoms): 83 to 195 s each on 16 vCPUs (AMD EPYC, Intel Xeon).", "r²SCAN relaxation, 13 runs (80 to 96 atoms): 153 to 4,689 s each on 60 vCPUs (AMD EPYC, Intel Xeon).", "search for the boundary's structure with the learned potential PET-OMat, 3 runs (80 to 96 atoms): 78 to 117 s each on 16 vCPUs (Intel Xeon).", "r²SCAN relaxation (84 atoms): 2,105 s on 16 vCPUs (Intel Xeon)."]}